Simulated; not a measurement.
{"series": "N atoms in place of O in amorphous In–Ga–Zn oxide (In:Ga:Zn = 1:4:1)", "what_changes": "the site, named by the metals about the O that was taken out", "about": "These values are gathered from the members' own records, and the series may have further members that aren't given here. A pair of members is compared in the methods that have both. The methods disagree on it if two put it in opposite orders, each by more than any stated margin, and it's otherwise too close to tell if one is within that margin. Signs are counted likewise. A percentage is null where the mean size is within the margin. Agreement between methods doesn't show that they're right.", "quantities": [{"quantity": "the level (+1/−1) from the conduction edge, in eV", "methods_and_checks": ["Plane-wave PAW DFT in our DFT code, in periodic amorphous cells of about 72 metal atoms that a learned potential quenched and r²SCAN relaxed. r²SCAN found the structures, and the hybrids are single points there. DD-PBE0 has 1/ε∞ of exact exchange, and HISS is a double range-separated hybrid. Each site is an O that was chosen at random, apart from its cell's others. \"HSE06, relaxed\" is no single point, but has each structure converged again in HSE06. At each charge DFT relaxed starting structures about the site. Where a first round of those gave a form of the wanted sort, with an even number of electrons, a learned potential proposed more. The lowest form of that sort was taken, which needn't be the lowest in the cell. Where hops were searched, it then settled, step by step, into any lower minimum that it reaches with its charge kept, either over less than 0.2 eV or, if that minimum is no hop away, by a way no higher than its lowest hop. The film wasn't annealed about it. At −1 it's the ion N³⁻ at the chosen O's site, or within 2.5 Å of it. At 0 that N has one hole, and at +1 it's bonded to a neighbouring O, wherever the two then lie. A lone N with two holes, or one that is bonded to several O, wasn't searched. A single hole counts as trapped if two atoms have at least 0.45 of its spin in r²SCAN, by Hirshfeld's moments. r²SCAN tends to spread a hole, and to distort the film too little about it. It may find none where a hybrid would, and the hybrids' single points may bind one too weakly. That, or a missed form, would make the correlation energy U too low. A formation energy has the Fermi level at the same method's conduction edge, counts N from ½N₂ and O from ½O₂ at rest, and has Kumagai and Oba's correction for a charge's images. A level (q/q′) is the Fermi level at which those charges' lowest forms tie. Unless they say otherwise, levels are counted from the same method's conduction edge in the perfect cell, with its atoms at rest, so a positive one is in the band. The valence edge is that cell's highest filled level, and a level under it means that the holes would rather be in the band. Two charges' forms may lie at different places, and what is calculated from both then includes the energy of that move. A site that has no such form, as one that traps nothing, has no value. At 30 sites of ten such defects in three compositions, r²SCAN's search was repeated with up to twice the starts and other random shakes. Of their 55 forms, 51 kept their energy within 0.05 eV. The other four differed by 0.3 to 0.5 eV (20 to 35% of r²SCAN's mean gap), two each way, so a search can miss a lower form. In cells four times as large, relaxed again in r²SCAN at the lower cutoff and with no new search, 55 formation energies moved by 0.13 eV, and 39 levels by 0.12 (root mean squares; both about 9% of that gap). Those of charged added O, of two holes and of two trapped electrons moved by up to 0.5. At the same structures, 16 r²SCAN levels differed in VASP by 0.04 eV, and 47 formation energies by 0.08 (root mean squares; 3 and 6% of that gap). From each method's conduction edge, 27 two-electron levels of added O, and of N, F or Cl in an O's place, lay on average 0.60 eV higher in r²SCAN than in the RPA with G₀W₀'s edge, and 0.42 higher in HSE06 (20 and 14% of G₀W₀'s gap). DD-PBE0's and HISS's differed from the RPA's by 2 and 4% of it (root mean squares). No energy or level of this defect in an amorphous film was compared with a measurement, so those and their trends with composition are unchecked. In crystals, the enthalpies of making Zn₃N₂, GaN and InN from their metals' oxides and N₂, with O₂ given off, were compared with measured ones, at 298 K and with r²SCAN's harmonic modes. HSE06's were 8% too low (0.39 eV for each N; a root mean square), which misses our bar of 0.2 eV, DD-PBE0's 8%, r²SCAN's 6% and HISS's 3%. HSE06's changes between metals were off by 22% of the measured changes, within our bar of 50%. In crystalline ZnO, the (0/−1) level's depth under the conduction edge was compared with a measured optical threshold. HSE06's was 45% too shallow (0.95 eV), which misses our bar of 0.3 eV, r²SCAN's 72%, DD-PBE0's 30% and HISS's 27%, though a threshold can overstate a level's depth. There HSE06 puts most of the neutral form's hole on N, as is observed. The level's change between oxides is unchecked. HSE06's gap of amorphous InGaZnO₄ is 21% under measured ones, and DD-PBE0's and HISS's are 8 to 9% over."], "members": [{"member": "cell 1, site 158 (InGa2)", "r²SCAN": -1.0, "HSE06": -1.23, "DD-PBE0": -1.73, "HISS": -1.71, "HSE06, relaxed": -1.26}, {"member": "cell 1, site 95 (Ga3)", "r²SCAN": -1.16, "HSE06": -1.39, "DD-PBE0": -1.89, "HISS": -1.91, "HSE06, relaxed": -1.43}, {"member": "cell 2, site 112 (Ga3)", "r²SCAN": -1.11, "HSE06": -1.31, "DD-PBE0": -1.8, "HISS": -1.75, "HSE06, relaxed": -1.34}, {"member": "cell 2, site 164 (Ga3)", "r²SCAN": -0.93, "HSE06": -1.1, "DD-PBE0": -1.56, "HISS": -1.42, "HSE06, relaxed": -1.13}, {"member": "cell 3, site 129 (InGa3)", "r²SCAN": -1.22, "HSE06": -1.47, "DD-PBE0": -1.96, "HISS": -1.9, "HSE06, relaxed": -1.49}, {"member": "cell 3, site 134 (InGaZn)", "note": "Its charges' forms lie 2.3 Å apart.", "r²SCAN": -0.86, "HSE06": -1.07, "DD-PBE0": -1.54, "HISS": -1.44, "HSE06, relaxed": -1.08}, {"member": "cell 4, site 108 (Ga3)", "note": "Its charges' forms lie 2.4 Å apart.", "r²SCAN": -1.26, "HSE06": -1.48, "DD-PBE0": -1.97, "HISS": -1.91, "HSE06, relaxed": -1.5}, {"member": "cell 4, site 112 (Ga2Zn)", "r²SCAN": -0.96, "HSE06": -1.14, "DD-PBE0": -1.63, "HISS": -1.56, "HSE06, relaxed": -1.17}, {"member": "cell 5, site 133 (Ga3Zn)", "r²SCAN": -0.68, "HSE06": -0.85, "DD-PBE0": -1.35, "HISS": -1.33, "HSE06, relaxed": -0.87}, {"member": "cell 5, site 85 (InGa2)", "note": "Its charges' forms lie 2.3 Å apart.", "r²SCAN": -0.8, "HSE06": -0.95, "DD-PBE0": -1.39, "HISS": -1.25, "HSE06, relaxed": -0.97}, {"member": "cell 6, site 131 (Ga3)", "note": "Its defect led to a lower form of the cell.", "r²SCAN": -0.53, "HSE06": -0.76, "DD-PBE0": -1.24, "HISS": -1.12, "HSE06, relaxed": -0.8}, {"member": "cell 6, site 145 (Ga3)", "r²SCAN": -0.46, "HSE06": -0.62, "DD-PBE0": -1.09, "HISS": -0.93, "HSE06, relaxed": -0.65}, {"member": "cell 7, site 161 (InGaZn2)", "r²SCAN": -0.75, "HSE06": -0.98, "DD-PBE0": -1.48, "HISS": -1.45, "HSE06, relaxed": -1.0}, {"member": "cell 7, site 170 (Ga2Zn)", "note": "One of its forms is shallow in r²SCAN.", "r²SCAN": -0.72, "HSE06": -0.91, "DD-PBE0": -1.4, "HISS": -1.33, "HSE06, relaxed": -0.92}, {"member": "cell 8, site 73 (InGa2)", "note": "Its charges' forms lie 2.3 Å apart.", "r²SCAN": -0.86, "HSE06": -1.07, "DD-PBE0": -1.55, "HISS": -1.51, "HSE06, relaxed": -1.1}, {"member": "cell 8, site 91 (InGaZn)", "r²SCAN": -0.87, "HSE06": -1.0, "DD-PBE0": -1.45, "HISS": -1.26, "HSE06, relaxed": -1.03}], "agreement": {"margin": 0.05, "all methods": {"on_each_member's_sign": {"agree": 16, "disagree": 0}, "on_each_pair's_order": {"agree": 96, "disagree": 6, "too_close_to_tell": 18}}, "HSE06 against r²SCAN": {"on_each_member's_sign": {"agree": 16, "disagree": 0}, "on_each_pair's_order": {"agree": 105, "disagree": 0, "too_close_to_tell": 15}, "mean_difference": -0.197, "mean_absolute_difference_as_percent_of_the_mean_size": 22.3, "mean_absolute_difference_in_changes_between_members_as_percent_of_their_mean_size": 14.9}, "DD-PBE0 against r²SCAN": {"on_each_member's_sign": {"agree": 16, "disagree": 0}, "on_each_pair's_order": {"agree": 104, "disagree": 0, "too_close_to_tell": 16}, "mean_difference": -0.679, "mean_absolute_difference_as_percent_of_the_mean_size": 76.6, "mean_absolute_difference_in_changes_between_members_as_percent_of_their_mean_size": 20.7}, "HISS against r²SCAN": {"on_each_member's_sign": {"agree": 16, "disagree": 0}, "on_each_pair's_order": {"agree": 96, "disagree": 6, "too_close_to_tell": 18}, "mean_difference": -0.601, "mean_absolute_difference_as_percent_of_the_mean_size": 67.8, "mean_absolute_difference_in_changes_between_members_as_percent_of_their_mean_size": 43.0}, "HSE06, relaxed against r²SCAN": {"on_each_member's_sign": {"agree": 16, "disagree": 0}, "on_each_pair's_order": {"agree": 106, "disagree": 0, "too_close_to_tell": 14}, "mean_difference": -0.223, "mean_absolute_difference_as_percent_of_the_mean_size": 25.2, "mean_absolute_difference_in_changes_between_members_as_percent_of_their_mean_size": 15.7}}}, {"quantity": "the level (+1/0) from the conduction edge, in eV", "methods_and_checks": ["Plane-wave PAW DFT in our DFT code, in periodic amorphous cells of about 72 metal atoms that a learned potential quenched and r²SCAN relaxed. r²SCAN found the structures, and the hybrids are single points there. DD-PBE0 has 1/ε∞ of exact exchange, and HISS is a double range-separated hybrid. Each site is an O that was chosen at random, apart from its cell's others. \"HSE06, relaxed\" is no single point, but has each structure converged again in HSE06. At each charge DFT relaxed starting structures about the site. Where a first round of those gave a form of the wanted sort, with an even number of electrons, a learned potential proposed more. The lowest form of that sort was taken, which needn't be the lowest in the cell. Where hops were searched, it then settled, step by step, into any lower minimum that it reaches with its charge kept, either over less than 0.2 eV or, if that minimum is no hop away, by a way no higher than its lowest hop. The film wasn't annealed about it. At −1 it's the ion N³⁻ at the chosen O's site, or within 2.5 Å of it. At 0 that N has one hole, and at +1 it's bonded to a neighbouring O, wherever the two then lie. A lone N with two holes, or one that is bonded to several O, wasn't searched. A single hole counts as trapped if two atoms have at least 0.45 of its spin in r²SCAN, by Hirshfeld's moments. r²SCAN tends to spread a hole, and to distort the film too little about it. It may find none where a hybrid would, and the hybrids' single points may bind one too weakly. That, or a missed form, would make the correlation energy U too low. A formation energy has the Fermi level at the same method's conduction edge, counts N from ½N₂ and O from ½O₂ at rest, and has Kumagai and Oba's correction for a charge's images. A level (q/q′) is the Fermi level at which those charges' lowest forms tie. Unless they say otherwise, levels are counted from the same method's conduction edge in the perfect cell, with its atoms at rest, so a positive one is in the band. The valence edge is that cell's highest filled level, and a level under it means that the holes would rather be in the band. Two charges' forms may lie at different places, and what is calculated from both then includes the energy of that move. A site that has no such form, as one that traps nothing, has no value. At 30 sites of ten such defects in three compositions, r²SCAN's search was repeated with up to twice the starts and other random shakes. Of their 55 forms, 51 kept their energy within 0.05 eV. The other four differed by 0.3 to 0.5 eV (20 to 35% of r²SCAN's mean gap), two each way, so a search can miss a lower form. In cells four times as large, relaxed again in r²SCAN at the lower cutoff and with no new search, 55 formation energies moved by 0.13 eV, and 39 levels by 0.12 (root mean squares; both about 9% of that gap). Those of charged added O, of two holes and of two trapped electrons moved by up to 0.5. At the same structures, 16 r²SCAN levels differed in VASP by 0.04 eV, and 47 formation energies by 0.08 (root mean squares; 3 and 6% of that gap). From each method's conduction edge, 27 two-electron levels of added O, and of N, F or Cl in an O's place, lay on average 0.60 eV higher in r²SCAN than in the RPA with G₀W₀'s edge, and 0.42 higher in HSE06 (20 and 14% of G₀W₀'s gap). DD-PBE0's and HISS's differed from the RPA's by 2 and 4% of it (root mean squares). No energy or level of this defect in an amorphous film was compared with a measurement, so those and their trends with composition are unchecked. In crystals, the enthalpies of making Zn₃N₂, GaN and InN from their metals' oxides and N₂, with O₂ given off, were compared with measured ones, at 298 K and with r²SCAN's harmonic modes. HSE06's were 8% too low (0.39 eV for each N; a root mean square), which misses our bar of 0.2 eV, DD-PBE0's 8%, r²SCAN's 6% and HISS's 3%. HSE06's changes between metals were off by 22% of the measured changes, within our bar of 50%. In crystalline ZnO, the (0/−1) level's depth under the conduction edge was compared with a measured optical threshold. HSE06's was 45% too shallow (0.95 eV), which misses our bar of 0.3 eV, r²SCAN's 72%, DD-PBE0's 30% and HISS's 27%, though a threshold can overstate a level's depth. There HSE06 puts most of the neutral form's hole on N, as is observed. The level's change between oxides is unchecked. HSE06's gap of amorphous InGaZnO₄ is 21% under measured ones, and DD-PBE0's and HISS's are 8 to 9% over."], "members": [{"member": "cell 1, site 158 (InGa2)", "r²SCAN": -1.52, "HSE06": -1.62, "DD-PBE0": -2.18, "HISS": -2.28, "HSE06, relaxed": -1.65}, {"member": "cell 1, site 95 (Ga3)", "r²SCAN": -1.03, "HSE06": -1.07, "DD-PBE0": -1.57, "HISS": -1.56, "HSE06, relaxed": -1.11}, {"member": "cell 2, site 112 (Ga3)", "r²SCAN": -1.26, "HSE06": -1.28, "DD-PBE0": -1.77, "HISS": -1.73, "HSE06, relaxed": -1.31}, {"member": "cell 2, site 164 (Ga3)", "r²SCAN": -0.85, "HSE06": -0.89, "DD-PBE0": -1.37, "HISS": -1.28, "HSE06, relaxed": -0.92}, {"member": "cell 3, site 129 (InGa3)", "r²SCAN": -1.3, "HSE06": -1.43, "DD-PBE0": -1.96, "HISS": -2.02, "HSE06, relaxed": -1.45}, {"member": "cell 3, site 134 (InGaZn)", "note": "Its charges' forms lie 2.3 Å apart.", "r²SCAN": -0.99, "HSE06": -1.04, "DD-PBE0": -1.54, "HISS": -1.5, "HSE06, relaxed": -1.03}, {"member": "cell 4, site 108 (Ga3)", "note": "Its charges' forms lie 2.2 Å apart.", "r²SCAN": -1.3, "HSE06": -1.32, "DD-PBE0": -1.82, "HISS": -1.84, "HSE06, relaxed": -1.35}, {"member": "cell 4, site 112 (Ga2Zn)", "r²SCAN": -1.17, "HSE06": -1.21, "DD-PBE0": -1.72, "HISS": -1.72, "HSE06, relaxed": -1.23}, {"member": "cell 5, site 133 (Ga3Zn)", "r²SCAN": -0.58, "DD-PBE0": -1.13, "HISS": -1.24, "HSE06, relaxed": -0.6}, {"member": "cell 5, site 85 (InGa2)", "note": "Its charges' forms lie 2.3 Å apart.", "r²SCAN": -1.46, "HSE06": -1.54, "DD-PBE0": -2.03, "HISS": -1.98, "HSE06, relaxed": -1.56}, {"member": "cell 6, site 131 (Ga3)", "note": "Its defect led to a lower form of the cell.", "r²SCAN": -0.36, "HSE06": -0.32, "DD-PBE0": -0.79, "HISS": -0.66, "HSE06, relaxed": -0.38}, {"member": "cell 6, site 145 (Ga3)", "r²SCAN": -0.65, "HSE06": -0.65, "DD-PBE0": -1.16, "HISS": -1.02, "HSE06, relaxed": -0.68}, {"member": "cell 7, site 161 (InGaZn2)", "r²SCAN": -0.57, "HSE06": -0.6, "DD-PBE0": -1.11, "HISS": -1.14, "HSE06, relaxed": -0.62}, {"member": "cell 7, site 170 (Ga2Zn)", "r²SCAN": -1.23, "HSE06": -1.28, "DD-PBE0": -1.81, "HISS": -1.82, "HSE06, relaxed": -1.27}, {"member": "cell 8, site 73 (InGa2)", "r²SCAN": -0.83, "HSE06": -0.94, "DD-PBE0": -1.45, "HISS": -1.45, "HSE06, relaxed": -0.97}, {"member": "cell 8, site 91 (InGaZn)", "r²SCAN": -1.48, "HSE06": -1.47, "DD-PBE0": -1.94, "HISS": -1.8, "HSE06, relaxed": -1.51}]}, {"quantity": "the level (0/−1) from the conduction edge, in eV", "methods_and_checks": ["Plane-wave PAW DFT in our DFT code, in periodic amorphous cells of about 72 metal atoms that a learned potential quenched and r²SCAN relaxed. r²SCAN found the structures, and the hybrids are single points there. DD-PBE0 has 1/ε∞ of exact exchange, and HISS is a double range-separated hybrid. Each site is an O that was chosen at random, apart from its cell's others. \"HSE06, relaxed\" is no single point, but has each structure converged again in HSE06. At each charge DFT relaxed starting structures about the site. Where a first round of those gave a form of the wanted sort, with an even number of electrons, a learned potential proposed more. The lowest form of that sort was taken, which needn't be the lowest in the cell. Where hops were searched, it then settled, step by step, into any lower minimum that it reaches with its charge kept, either over less than 0.2 eV or, if that minimum is no hop away, by a way no higher than its lowest hop. The film wasn't annealed about it. At −1 it's the ion N³⁻ at the chosen O's site, or within 2.5 Å of it. At 0 that N has one hole, and at +1 it's bonded to a neighbouring O, wherever the two then lie. A lone N with two holes, or one that is bonded to several O, wasn't searched. A single hole counts as trapped if two atoms have at least 0.45 of its spin in r²SCAN, by Hirshfeld's moments. r²SCAN tends to spread a hole, and to distort the film too little about it. It may find none where a hybrid would, and the hybrids' single points may bind one too weakly. That, or a missed form, would make the correlation energy U too low. A formation energy has the Fermi level at the same method's conduction edge, counts N from ½N₂ and O from ½O₂ at rest, and has Kumagai and Oba's correction for a charge's images. A level (q/q′) is the Fermi level at which those charges' lowest forms tie. Unless they say otherwise, levels are counted from the same method's conduction edge in the perfect cell, with its atoms at rest, so a positive one is in the band. The valence edge is that cell's highest filled level, and a level under it means that the holes would rather be in the band. Two charges' forms may lie at different places, and what is calculated from both then includes the energy of that move. A site that has no such form, as one that traps nothing, has no value. At 30 sites of ten such defects in three compositions, r²SCAN's search was repeated with up to twice the starts and other random shakes. Of their 55 forms, 51 kept their energy within 0.05 eV. The other four differed by 0.3 to 0.5 eV (20 to 35% of r²SCAN's mean gap), two each way, so a search can miss a lower form. In cells four times as large, relaxed again in r²SCAN at the lower cutoff and with no new search, 55 formation energies moved by 0.13 eV, and 39 levels by 0.12 (root mean squares; both about 9% of that gap). Those of charged added O, of two holes and of two trapped electrons moved by up to 0.5. At the same structures, 16 r²SCAN levels differed in VASP by 0.04 eV, and 47 formation energies by 0.08 (root mean squares; 3 and 6% of that gap). From each method's conduction edge, 27 two-electron levels of added O, and of N, F or Cl in an O's place, lay on average 0.60 eV higher in r²SCAN than in the RPA with G₀W₀'s edge, and 0.42 higher in HSE06 (20 and 14% of G₀W₀'s gap). DD-PBE0's and HISS's differed from the RPA's by 2 and 4% of it (root mean squares). No energy or level of this defect in an amorphous film was compared with a measurement, so those and their trends with composition are unchecked. In crystals, the enthalpies of making Zn₃N₂, GaN and InN from their metals' oxides and N₂, with O₂ given off, were compared with measured ones, at 298 K and with r²SCAN's harmonic modes. HSE06's were 8% too low (0.39 eV for each N; a root mean square), which misses our bar of 0.2 eV, DD-PBE0's 8%, r²SCAN's 6% and HISS's 3%. HSE06's changes between metals were off by 22% of the measured changes, within our bar of 50%. In crystalline ZnO, the (0/−1) level's depth under the conduction edge was compared with a measured optical threshold. HSE06's was 45% too shallow (0.95 eV), which misses our bar of 0.3 eV, r²SCAN's 72%, DD-PBE0's 30% and HISS's 27%, though a threshold can overstate a level's depth. There HSE06 puts most of the neutral form's hole on N, as is observed. The level's change between oxides is unchecked. HSE06's gap of amorphous InGaZnO₄ is 21% under measured ones, and DD-PBE0's and HISS's are 8 to 9% over."], "members": [{"member": "cell 1, site 158 (InGa2)", "r²SCAN": -0.48, "HSE06": -0.83, "DD-PBE0": -1.28, "HISS": -1.14, "HSE06, relaxed": -0.88}, {"member": "cell 1, site 95 (Ga3)", "r²SCAN": -1.28, "HSE06": -1.72, "DD-PBE0": -2.21, "HISS": -2.25, "HSE06, relaxed": -1.76}, {"member": "cell 2, site 112 (Ga3)", "r²SCAN": -0.96, "HSE06": -1.35, "DD-PBE0": -1.83, "HISS": -1.77, "HSE06, relaxed": -1.38}, {"member": "cell 2, site 164 (Ga3)", "r²SCAN": -1.01, "HSE06": -1.31, "DD-PBE0": -1.75, "HISS": -1.55, "HSE06, relaxed": -1.34}, {"member": "cell 3, site 129 (InGa3)", "r²SCAN": -1.14, "HSE06": -1.51, "DD-PBE0": -1.97, "HISS": -1.79, "HSE06, relaxed": -1.53}, {"member": "cell 3, site 134 (InGaZn)", "HSE06": -1.09, "DD-PBE0": -1.55, "HISS": -1.38, "HSE06, relaxed": -1.12}, {"member": "cell 4, site 108 (Ga3)", "r²SCAN": -1.23, "HSE06": -1.64, "DD-PBE0": -2.11, "HISS": -1.98, "HSE06, relaxed": -1.65}, {"member": "cell 4, site 112 (Ga2Zn)", "r²SCAN": -0.74, "HSE06": -1.07, "DD-PBE0": -1.53, "HISS": -1.4, "HSE06, relaxed": -1.1}, {"member": "cell 5, site 133 (Ga3Zn)", "r²SCAN": -0.78, "HSE06": -1.12, "DD-PBE0": -1.57, "HISS": -1.43, "HSE06, relaxed": -1.15}, {"member": "cell 5, site 85 (InGa2)", "r²SCAN": -0.13, "HSE06": -0.35, "DD-PBE0": -0.76, "HISS": -0.53, "HSE06, relaxed": -0.38}, {"member": "cell 6, site 131 (Ga3)", "note": "Its defect led to a lower form of the cell.", "r²SCAN": -0.71, "HSE06": -1.2, "DD-PBE0": -1.69, "HISS": -1.58, "HSE06, relaxed": -1.22}, {"member": "cell 6, site 145 (Ga3)", "r²SCAN": -0.28, "HSE06": -0.58, "DD-PBE0": -1.02, "HISS": -0.84, "HSE06, relaxed": -0.62}, {"member": "cell 7, site 161 (InGaZn2)", "r²SCAN": -0.93, "HSE06": -1.37, "DD-PBE0": -1.85, "HISS": -1.75, "HSE06, relaxed": -1.38}, {"member": "cell 7, site 170 (Ga2Zn)", "note": "One of its forms is shallow in r²SCAN.", "r²SCAN": -0.22, "HSE06": -0.53, "DD-PBE0": -0.98, "HISS": -0.83, "HSE06, relaxed": -0.56}, {"member": "cell 8, site 73 (InGa2)", "r²SCAN": -0.88, "HSE06": -1.19, "DD-PBE0": -1.65, "HISS": -1.57, "HSE06, relaxed": -1.22}, {"member": "cell 8, site 91 (InGaZn)", "r²SCAN": -0.26, "HSE06": -0.53, "DD-PBE0": -0.95, "HSE06, relaxed": -0.55}]}, {"quantity": "the level (+1/−1) over the valence edge, in eV", "methods_and_checks": ["Plane-wave PAW DFT in our DFT code, in periodic amorphous cells of about 72 metal atoms that a learned potential quenched and r²SCAN relaxed. r²SCAN found the structures, and the hybrids are single points there. DD-PBE0 has 1/ε∞ of exact exchange, and HISS is a double range-separated hybrid. Each site is an O that was chosen at random, apart from its cell's others. \"HSE06, relaxed\" is no single point, but has each structure converged again in HSE06. At each charge DFT relaxed starting structures about the site. Where a first round of those gave a form of the wanted sort, with an even number of electrons, a learned potential proposed more. The lowest form of that sort was taken, which needn't be the lowest in the cell. Where hops were searched, it then settled, step by step, into any lower minimum that it reaches with its charge kept, either over less than 0.2 eV or, if that minimum is no hop away, by a way no higher than its lowest hop. The film wasn't annealed about it. At −1 it's the ion N³⁻ at the chosen O's site, or within 2.5 Å of it. At 0 that N has one hole, and at +1 it's bonded to a neighbouring O, wherever the two then lie. A lone N with two holes, or one that is bonded to several O, wasn't searched. A single hole counts as trapped if two atoms have at least 0.45 of its spin in r²SCAN, by Hirshfeld's moments. r²SCAN tends to spread a hole, and to distort the film too little about it. It may find none where a hybrid would, and the hybrids' single points may bind one too weakly. That, or a missed form, would make the correlation energy U too low. A formation energy has the Fermi level at the same method's conduction edge, counts N from ½N₂ and O from ½O₂ at rest, and has Kumagai and Oba's correction for a charge's images. A level (q/q′) is the Fermi level at which those charges' lowest forms tie. Unless they say otherwise, levels are counted from the same method's conduction edge in the perfect cell, with its atoms at rest, so a positive one is in the band. The valence edge is that cell's highest filled level, and a level under it means that the holes would rather be in the band. Two charges' forms may lie at different places, and what is calculated from both then includes the energy of that move. A site that has no such form, as one that traps nothing, has no value. At 30 sites of ten such defects in three compositions, r²SCAN's search was repeated with up to twice the starts and other random shakes. Of their 55 forms, 51 kept their energy within 0.05 eV. The other four differed by 0.3 to 0.5 eV (20 to 35% of r²SCAN's mean gap), two each way, so a search can miss a lower form. In cells four times as large, relaxed again in r²SCAN at the lower cutoff and with no new search, 55 formation energies moved by 0.13 eV, and 39 levels by 0.12 (root mean squares; both about 9% of that gap). Those of charged added O, of two holes and of two trapped electrons moved by up to 0.5. At the same structures, 16 r²SCAN levels differed in VASP by 0.04 eV, and 47 formation energies by 0.08 (root mean squares; 3 and 6% of that gap). From each method's conduction edge, 27 two-electron levels of added O, and of N, F or Cl in an O's place, lay on average 0.60 eV higher in r²SCAN than in the RPA with G₀W₀'s edge, and 0.42 higher in HSE06 (20 and 14% of G₀W₀'s gap). DD-PBE0's and HISS's differed from the RPA's by 2 and 4% of it (root mean squares). No energy or level of this defect in an amorphous film was compared with a measurement, so those and their trends with composition are unchecked. In crystals, the enthalpies of making Zn₃N₂, GaN and InN from their metals' oxides and N₂, with O₂ given off, were compared with measured ones, at 298 K and with r²SCAN's harmonic modes. HSE06's were 8% too low (0.39 eV for each N; a root mean square), which misses our bar of 0.2 eV, DD-PBE0's 8%, r²SCAN's 6% and HISS's 3%. HSE06's changes between metals were off by 22% of the measured changes, within our bar of 50%. In crystalline ZnO, the (0/−1) level's depth under the conduction edge was compared with a measured optical threshold. HSE06's was 45% too shallow (0.95 eV), which misses our bar of 0.3 eV, r²SCAN's 72%, DD-PBE0's 30% and HISS's 27%, though a threshold can overstate a level's depth. There HSE06 puts most of the neutral form's hole on N, as is observed. The level's change between oxides is unchecked. HSE06's gap of amorphous InGaZnO₄ is 21% under measured ones, and DD-PBE0's and HISS's are 8 to 9% over."], "members": [{"member": "cell 1, site 158 (InGa2)", "r²SCAN": 1.08, "HSE06": 1.97, "DD-PBE0": 2.61, "HISS": 2.47, "HSE06, relaxed": 1.99}, {"member": "cell 1, site 95 (Ga3)", "r²SCAN": 0.92, "HSE06": 1.8, "DD-PBE0": 2.45, "HISS": 2.28, "HSE06, relaxed": 1.82}, {"member": "cell 2, site 112 (Ga3)", "r²SCAN": 0.72, "DD-PBE0": 2.33, "HISS": 2.19}, {"member": "cell 2, site 164 (Ga3)", "r²SCAN": 0.9, "HSE06": 1.89, "DD-PBE0": 2.57, "HISS": 2.52, "HSE06, relaxed": 1.89}, {"member": "cell 3, site 129 (InGa3)", "r²SCAN": 0.76, "DD-PBE0": 2.32, "HISS": 2.17, "HSE06, relaxed": 1.68}, {"member": "cell 3, site 134 (InGaZn)", "note": "Its charges' forms lie 2.3 Å apart.", "r²SCAN": 1.12, "HSE06": 2.07, "DD-PBE0": 2.73, "HISS": 2.63, "HSE06, relaxed": 2.09}, {"member": "cell 4, site 108 (Ga3)", "note": "Its charges' forms lie 2.4 Å apart.", "r²SCAN": 0.63, "HSE06": 1.54, "DD-PBE0": 2.19, "HISS": 2.08, "HSE06, relaxed": 1.57}, {"member": "cell 4, site 112 (Ga2Zn)", "r²SCAN": 0.93, "HSE06": 1.88, "DD-PBE0": 2.54, "HISS": 2.43, "HSE06, relaxed": 1.9}, {"member": "cell 5, site 133 (Ga3Zn)", "r²SCAN": 1.01, "HSE06": 2.02, "DD-PBE0": 2.67, "HISS": 2.48, "HSE06, relaxed": 2.03}, {"member": "cell 5, site 85 (InGa2)", "note": "Its charges' forms lie 2.3 Å apart.", "r²SCAN": 0.89, "HSE06": 1.93, "DD-PBE0": 2.62, "HISS": 2.56, "HSE06, relaxed": 1.93}, {"member": "cell 6, site 131 (Ga3)", "note": "Its defect led to a lower form of the cell.", "r²SCAN": 1.02, "HSE06": 1.94, "DD-PBE0": 2.59, "HISS": 2.51, "HSE06, relaxed": 2.0}, {"member": "cell 6, site 145 (Ga3)", "r²SCAN": 1.22, "HSE06": 2.2, "DD-PBE0": 2.87, "HISS": 2.82, "HSE06, relaxed": 2.25}, {"member": "cell 7, site 161 (InGaZn2)", "r²SCAN": 1.03, "DD-PBE0": 2.66, "HISS": 2.49, "HSE06, relaxed": 2.04}, {"member": "cell 7, site 170 (Ga2Zn)", "note": "One of its forms is shallow in r²SCAN.", "r²SCAN": 1.06, "HSE06": 2.08, "DD-PBE0": 2.75, "HISS": 2.61, "HSE06, relaxed": 2.12}, {"member": "cell 8, site 73 (InGa2)", "note": "Its charges' forms lie 2.3 Å apart.", "r²SCAN": 0.71, "HSE06": 1.7, "DD-PBE0": 2.36, "HISS": 2.19, "HSE06, relaxed": 1.72}, {"member": "cell 8, site 91 (InGaZn)", "r²SCAN": 0.7, "HSE06": 1.76, "DD-PBE0": 2.46, "HISS": 2.44, "HSE06, relaxed": 1.78}]}, {"quantity": "the level (+1/0) over the valence edge, in eV", "methods_and_checks": ["Plane-wave PAW DFT in our DFT code, in periodic amorphous cells of about 72 metal atoms that a learned potential quenched and r²SCAN relaxed. r²SCAN found the structures, and the hybrids are single points there. DD-PBE0 has 1/ε∞ of exact exchange, and HISS is a double range-separated hybrid. Each site is an O that was chosen at random, apart from its cell's others. \"HSE06, relaxed\" is no single point, but has each structure converged again in HSE06. At each charge DFT relaxed starting structures about the site. Where a first round of those gave a form of the wanted sort, with an even number of electrons, a learned potential proposed more. The lowest form of that sort was taken, which needn't be the lowest in the cell. Where hops were searched, it then settled, step by step, into any lower minimum that it reaches with its charge kept, either over less than 0.2 eV or, if that minimum is no hop away, by a way no higher than its lowest hop. The film wasn't annealed about it. At −1 it's the ion N³⁻ at the chosen O's site, or within 2.5 Å of it. At 0 that N has one hole, and at +1 it's bonded to a neighbouring O, wherever the two then lie. A lone N with two holes, or one that is bonded to several O, wasn't searched. A single hole counts as trapped if two atoms have at least 0.45 of its spin in r²SCAN, by Hirshfeld's moments. r²SCAN tends to spread a hole, and to distort the film too little about it. It may find none where a hybrid would, and the hybrids' single points may bind one too weakly. That, or a missed form, would make the correlation energy U too low. A formation energy has the Fermi level at the same method's conduction edge, counts N from ½N₂ and O from ½O₂ at rest, and has Kumagai and Oba's correction for a charge's images. A level (q/q′) is the Fermi level at which those charges' lowest forms tie. Unless they say otherwise, levels are counted from the same method's conduction edge in the perfect cell, with its atoms at rest, so a positive one is in the band. The valence edge is that cell's highest filled level, and a level under it means that the holes would rather be in the band. Two charges' forms may lie at different places, and what is calculated from both then includes the energy of that move. A site that has no such form, as one that traps nothing, has no value. At 30 sites of ten such defects in three compositions, r²SCAN's search was repeated with up to twice the starts and other random shakes. Of their 55 forms, 51 kept their energy within 0.05 eV. The other four differed by 0.3 to 0.5 eV (20 to 35% of r²SCAN's mean gap), two each way, so a search can miss a lower form. In cells four times as large, relaxed again in r²SCAN at the lower cutoff and with no new search, 55 formation energies moved by 0.13 eV, and 39 levels by 0.12 (root mean squares; both about 9% of that gap). Those of charged added O, of two holes and of two trapped electrons moved by up to 0.5. At the same structures, 16 r²SCAN levels differed in VASP by 0.04 eV, and 47 formation energies by 0.08 (root mean squares; 3 and 6% of that gap). From each method's conduction edge, 27 two-electron levels of added O, and of N, F or Cl in an O's place, lay on average 0.60 eV higher in r²SCAN than in the RPA with G₀W₀'s edge, and 0.42 higher in HSE06 (20 and 14% of G₀W₀'s gap). DD-PBE0's and HISS's differed from the RPA's by 2 and 4% of it (root mean squares). No energy or level of this defect in an amorphous film was compared with a measurement, so those and their trends with composition are unchecked. In crystals, the enthalpies of making Zn₃N₂, GaN and InN from their metals' oxides and N₂, with O₂ given off, were compared with measured ones, at 298 K and with r²SCAN's harmonic modes. HSE06's were 8% too low (0.39 eV for each N; a root mean square), which misses our bar of 0.2 eV, DD-PBE0's 8%, r²SCAN's 6% and HISS's 3%. HSE06's changes between metals were off by 22% of the measured changes, within our bar of 50%. In crystalline ZnO, the (0/−1) level's depth under the conduction edge was compared with a measured optical threshold. HSE06's was 45% too shallow (0.95 eV), which misses our bar of 0.3 eV, r²SCAN's 72%, DD-PBE0's 30% and HISS's 27%, though a threshold can overstate a level's depth. There HSE06 puts most of the neutral form's hole on N, as is observed. The level's change between oxides is unchecked. HSE06's gap of amorphous InGaZnO₄ is 21% under measured ones, and DD-PBE0's and HISS's are 8 to 9% over."], "members": [{"member": "cell 1, site 158 (InGa2)", "r²SCAN": 0.56, "HSE06": 1.58, "DD-PBE0": 2.16, "HISS": 1.91, "HSE06, relaxed": 1.6}, {"member": "cell 1, site 95 (Ga3)", "r²SCAN": 1.05, "HSE06": 2.13, "DD-PBE0": 2.77, "HISS": 2.62, "HSE06, relaxed": 2.14}, {"member": "cell 2, site 112 (Ga3)", "r²SCAN": 0.57, "HSE06": 1.7, "DD-PBE0": 2.36, "HISS": 2.21, "HSE06, relaxed": 1.71}, {"member": "cell 2, site 164 (Ga3)", "r²SCAN": 0.97, "HSE06": 2.1, "DD-PBE0": 2.76, "HISS": 2.66, "HSE06, relaxed": 2.1}, {"member": "cell 3, site 129 (InGa3)", "r²SCAN": 0.68, "HSE06": 1.71, "DD-PBE0": 2.32, "HISS": 2.05, "HSE06, relaxed": 1.72}, {"member": "cell 3, site 134 (InGaZn)", "note": "Its charges' forms lie 2.3 Å apart.", "r²SCAN": 0.99, "HSE06": 2.1, "DD-PBE0": 2.74, "HISS": 2.57, "HSE06, relaxed": 2.14}, {"member": "cell 4, site 108 (Ga3)", "note": "Its charges' forms lie 2.2 Å apart.", "HSE06": 1.7, "DD-PBE0": 2.34, "HISS": 2.16, "HSE06, relaxed": 1.72}, {"member": "cell 4, site 112 (Ga2Zn)", "r²SCAN": 0.72, "HSE06": 1.81, "DD-PBE0": 2.44, "HISS": 2.27, "HSE06, relaxed": 1.84}, {"member": "cell 5, site 133 (Ga3Zn)", "r²SCAN": 1.11, "HSE06": 2.28, "DD-PBE0": 2.89, "HISS": 2.57, "HSE06, relaxed": 2.3}, {"member": "cell 5, site 85 (InGa2)", "note": "Its charges' forms lie 2.3 Å apart.", "r²SCAN": 0.23, "HSE06": 1.33, "DD-PBE0": 1.98, "HISS": 1.84, "HSE06, relaxed": 1.34}, {"member": "cell 6, site 131 (Ga3)", "note": "Its defect led to a lower form of the cell.", "r²SCAN": 1.19, "HSE06": 2.38, "DD-PBE0": 3.04, "HISS": 2.97, "HSE06, relaxed": 2.42}, {"member": "cell 6, site 145 (Ga3)", "r²SCAN": 1.03, "HSE06": 2.16, "DD-PBE0": 2.8, "HISS": 2.73, "HSE06, relaxed": 2.22}, {"member": "cell 7, site 161 (InGaZn2)", "r²SCAN": 1.21, "HSE06": 2.39, "DD-PBE0": 3.03, "HISS": 2.79, "HSE06, relaxed": 2.42}, {"member": "cell 7, site 170 (Ga2Zn)", "r²SCAN": 0.56, "HSE06": 1.71, "DD-PBE0": 2.33, "HISS": 2.11, "HSE06, relaxed": 1.77}, {"member": "cell 8, site 73 (InGa2)", "HSE06": 1.82, "DD-PBE0": 2.46, "HISS": 2.26, "HSE06, relaxed": 1.84}, {"member": "cell 8, site 91 (InGaZn)", "r²SCAN": 0.09, "HSE06": 1.29, "DD-PBE0": 1.96, "HISS": 1.91, "HSE06, relaxed": 1.3}]}, {"quantity": "the level (0/−1) over the valence edge, in eV", "methods_and_checks": ["Plane-wave PAW DFT in our DFT code, in periodic amorphous cells of about 72 metal atoms that a learned potential quenched and r²SCAN relaxed. r²SCAN found the structures, and the hybrids are single points there. DD-PBE0 has 1/ε∞ of exact exchange, and HISS is a double range-separated hybrid. Each site is an O that was chosen at random, apart from its cell's others. \"HSE06, relaxed\" is no single point, but has each structure converged again in HSE06. At each charge DFT relaxed starting structures about the site. Where a first round of those gave a form of the wanted sort, with an even number of electrons, a learned potential proposed more. The lowest form of that sort was taken, which needn't be the lowest in the cell. Where hops were searched, it then settled, step by step, into any lower minimum that it reaches with its charge kept, either over less than 0.2 eV or, if that minimum is no hop away, by a way no higher than its lowest hop. The film wasn't annealed about it. At −1 it's the ion N³⁻ at the chosen O's site, or within 2.5 Å of it. At 0 that N has one hole, and at +1 it's bonded to a neighbouring O, wherever the two then lie. A lone N with two holes, or one that is bonded to several O, wasn't searched. A single hole counts as trapped if two atoms have at least 0.45 of its spin in r²SCAN, by Hirshfeld's moments. r²SCAN tends to spread a hole, and to distort the film too little about it. It may find none where a hybrid would, and the hybrids' single points may bind one too weakly. That, or a missed form, would make the correlation energy U too low. A formation energy has the Fermi level at the same method's conduction edge, counts N from ½N₂ and O from ½O₂ at rest, and has Kumagai and Oba's correction for a charge's images. A level (q/q′) is the Fermi level at which those charges' lowest forms tie. Unless they say otherwise, levels are counted from the same method's conduction edge in the perfect cell, with its atoms at rest, so a positive one is in the band. The valence edge is that cell's highest filled level, and a level under it means that the holes would rather be in the band. Two charges' forms may lie at different places, and what is calculated from both then includes the energy of that move. A site that has no such form, as one that traps nothing, has no value. At 30 sites of ten such defects in three compositions, r²SCAN's search was repeated with up to twice the starts and other random shakes. Of their 55 forms, 51 kept their energy within 0.05 eV. The other four differed by 0.3 to 0.5 eV (20 to 35% of r²SCAN's mean gap), two each way, so a search can miss a lower form. In cells four times as large, relaxed again in r²SCAN at the lower cutoff and with no new search, 55 formation energies moved by 0.13 eV, and 39 levels by 0.12 (root mean squares; both about 9% of that gap). Those of charged added O, of two holes and of two trapped electrons moved by up to 0.5. At the same structures, 16 r²SCAN levels differed in VASP by 0.04 eV, and 47 formation energies by 0.08 (root mean squares; 3 and 6% of that gap). From each method's conduction edge, 27 two-electron levels of added O, and of N, F or Cl in an O's place, lay on average 0.60 eV higher in r²SCAN than in the RPA with G₀W₀'s edge, and 0.42 higher in HSE06 (20 and 14% of G₀W₀'s gap). DD-PBE0's and HISS's differed from the RPA's by 2 and 4% of it (root mean squares). No energy or level of this defect in an amorphous film was compared with a measurement, so those and their trends with composition are unchecked. In crystals, the enthalpies of making Zn₃N₂, GaN and InN from their metals' oxides and N₂, with O₂ given off, were compared with measured ones, at 298 K and with r²SCAN's harmonic modes. HSE06's were 8% too low (0.39 eV for each N; a root mean square), which misses our bar of 0.2 eV, DD-PBE0's 8%, r²SCAN's 6% and HISS's 3%. HSE06's changes between metals were off by 22% of the measured changes, within our bar of 50%. In crystalline ZnO, the (0/−1) level's depth under the conduction edge was compared with a measured optical threshold. HSE06's was 45% too shallow (0.95 eV), which misses our bar of 0.3 eV, r²SCAN's 72%, DD-PBE0's 30% and HISS's 27%, though a threshold can overstate a level's depth. There HSE06 puts most of the neutral form's hole on N, as is observed. The level's change between oxides is unchecked. HSE06's gap of amorphous InGaZnO₄ is 21% under measured ones, and DD-PBE0's and HISS's are 8 to 9% over."], "members": [{"member": "cell 1, site 158 (InGa2)", "r²SCAN": 1.6, "HSE06": 2.37, "DD-PBE0": 3.07, "HISS": 3.04, "HSE06, relaxed": 2.37}, {"member": "cell 1, site 95 (Ga3)", "r²SCAN": 0.8, "HSE06": 1.48, "DD-PBE0": 2.13, "HISS": 1.93, "HSE06, relaxed": 1.49}, {"member": "cell 2, site 112 (Ga3)", "r²SCAN": 0.86, "HSE06": 1.64, "DD-PBE0": 2.3, "HISS": 2.17, "HSE06, relaxed": 1.63}, {"member": "cell 2, site 164 (Ga3)", "r²SCAN": 0.82, "DD-PBE0": 2.38, "HISS": 2.39}, {"member": "cell 3, site 129 (InGa3)", "r²SCAN": 0.83, "HSE06": 1.63, "DD-PBE0": 2.31, "HISS": 2.28, "HSE06, relaxed": 1.64}, {"member": "cell 3, site 134 (InGaZn)", "r²SCAN": 1.25, "HSE06": 2.04, "DD-PBE0": 2.73, "HISS": 2.69, "HSE06, relaxed": 2.05}, {"member": "cell 4, site 108 (Ga3)", "r²SCAN": 0.66, "HSE06": 1.38, "DD-PBE0": 2.05, "HSE06, relaxed": 1.42}, {"member": "cell 4, site 112 (Ga2Zn)", "r²SCAN": 1.14, "HSE06": 1.95, "DD-PBE0": 2.63, "HISS": 2.59, "HSE06, relaxed": 1.97}, {"member": "cell 5, site 133 (Ga3Zn)", "r²SCAN": 0.9, "HSE06": 1.75, "DD-PBE0": 2.44, "HISS": 2.38, "HSE06, relaxed": 1.75}, {"member": "cell 5, site 85 (InGa2)", "r²SCAN": 1.55, "HSE06": 2.52, "DD-PBE0": 3.26, "HISS": 3.28, "HSE06, relaxed": 2.52}, {"member": "cell 6, site 131 (Ga3)", "note": "Its defect led to a lower form of the cell.", "r²SCAN": 0.85, "HSE06": 1.49, "DD-PBE0": 2.15, "HISS": 2.05, "HSE06, relaxed": 1.57}, {"member": "cell 6, site 145 (Ga3)", "r²SCAN": 1.4, "HSE06": 2.24, "DD-PBE0": 2.94, "HISS": 2.91, "HSE06, relaxed": 2.28}, {"member": "cell 7, site 161 (InGaZn2)", "r²SCAN": 0.86, "HSE06": 1.63, "DD-PBE0": 2.29, "HISS": 2.18, "HSE06, relaxed": 1.66}, {"member": "cell 7, site 170 (Ga2Zn)", "note": "One of its forms is shallow in r²SCAN.", "r²SCAN": 1.57, "HSE06": 2.46, "DD-PBE0": 3.16, "HISS": 3.11, "HSE06, relaxed": 2.48}, {"member": "cell 8, site 73 (InGa2)", "r²SCAN": 0.69, "HSE06": 1.57, "DD-PBE0": 2.26, "HISS": 2.13, "HSE06, relaxed": 1.59}, {"member": "cell 8, site 91 (InGaZn)", "r²SCAN": 1.31, "HSE06": 2.23, "DD-PBE0": 2.96, "HISS": 2.97, "HSE06, relaxed": 2.26}]}, {"quantity": "the correlation energy U, which is the second electron's level less the first's, in eV", "methods_and_checks": ["Plane-wave PAW DFT in our DFT code, in periodic amorphous cells of about 72 metal atoms that a learned potential quenched and r²SCAN relaxed. r²SCAN found the structures, and the hybrids are single points there. DD-PBE0 has 1/ε∞ of exact exchange, and HISS is a double range-separated hybrid. Each site is an O that was chosen at random, apart from its cell's others. \"HSE06, relaxed\" is no single point, but has each structure converged again in HSE06. At each charge DFT relaxed starting structures about the site. Where a first round of those gave a form of the wanted sort, with an even number of electrons, a learned potential proposed more. The lowest form of that sort was taken, which needn't be the lowest in the cell. Where hops were searched, it then settled, step by step, into any lower minimum that it reaches with its charge kept, either over less than 0.2 eV or, if that minimum is no hop away, by a way no higher than its lowest hop. The film wasn't annealed about it. At −1 it's the ion N³⁻ at the chosen O's site, or within 2.5 Å of it. At 0 that N has one hole, and at +1 it's bonded to a neighbouring O, wherever the two then lie. A lone N with two holes, or one that is bonded to several O, wasn't searched. A single hole counts as trapped if two atoms have at least 0.45 of its spin in r²SCAN, by Hirshfeld's moments. r²SCAN tends to spread a hole, and to distort the film too little about it. It may find none where a hybrid would, and the hybrids' single points may bind one too weakly. That, or a missed form, would make the correlation energy U too low. A formation energy has the Fermi level at the same method's conduction edge, counts N from ½N₂ and O from ½O₂ at rest, and has Kumagai and Oba's correction for a charge's images. A level (q/q′) is the Fermi level at which those charges' lowest forms tie. Unless they say otherwise, levels are counted from the same method's conduction edge in the perfect cell, with its atoms at rest, so a positive one is in the band. The valence edge is that cell's highest filled level, and a level under it means that the holes would rather be in the band. Two charges' forms may lie at different places, and what is calculated from both then includes the energy of that move. A site that has no such form, as one that traps nothing, has no value. At 30 sites of ten such defects in three compositions, r²SCAN's search was repeated with up to twice the starts and other random shakes. Of their 55 forms, 51 kept their energy within 0.05 eV. The other four differed by 0.3 to 0.5 eV (20 to 35% of r²SCAN's mean gap), two each way, so a search can miss a lower form. In cells four times as large, relaxed again in r²SCAN at the lower cutoff and with no new search, 55 formation energies moved by 0.13 eV, and 39 levels by 0.12 (root mean squares; both about 9% of that gap). Those of charged added O, of two holes and of two trapped electrons moved by up to 0.5. At the same structures, 16 r²SCAN levels differed in VASP by 0.04 eV, and 47 formation energies by 0.08 (root mean squares; 3 and 6% of that gap). From each method's conduction edge, 27 two-electron levels of added O, and of N, F or Cl in an O's place, lay on average 0.60 eV higher in r²SCAN than in the RPA with G₀W₀'s edge, and 0.42 higher in HSE06 (20 and 14% of G₀W₀'s gap). DD-PBE0's and HISS's differed from the RPA's by 2 and 4% of it (root mean squares). No energy or level of this defect in an amorphous film was compared with a measurement, so those and their trends with composition are unchecked. In crystals, the enthalpies of making Zn₃N₂, GaN and InN from their metals' oxides and N₂, with O₂ given off, were compared with measured ones, at 298 K and with r²SCAN's harmonic modes. HSE06's were 8% too low (0.39 eV for each N; a root mean square), which misses our bar of 0.2 eV, DD-PBE0's 8%, r²SCAN's 6% and HISS's 3%. HSE06's changes between metals were off by 22% of the measured changes, within our bar of 50%. In crystalline ZnO, the (0/−1) level's depth under the conduction edge was compared with a measured optical threshold. HSE06's was 45% too shallow (0.95 eV), which misses our bar of 0.3 eV, r²SCAN's 72%, DD-PBE0's 30% and HISS's 27%, though a threshold can overstate a level's depth. There HSE06 puts most of the neutral form's hole on N, as is observed. The level's change between oxides is unchecked. HSE06's gap of amorphous InGaZnO₄ is 21% under measured ones, and DD-PBE0's and HISS's are 8 to 9% over."], "members": [{"member": "cell 1, site 158 (InGa2)", "r²SCAN": 1.04, "HSE06": 0.79, "DD-PBE0": 0.91, "HISS": 1.13, "HSE06, relaxed": 0.77}, {"member": "cell 1, site 95 (Ga3)", "r²SCAN": -0.25, "HSE06": -0.65, "DD-PBE0": -0.64, "HISS": -0.69, "HSE06, relaxed": -0.66}, {"member": "cell 2, site 112 (Ga3)", "r²SCAN": 0.3, "HSE06": -0.06, "DD-PBE0": -0.06, "HISS": -0.04, "HSE06, relaxed": -0.08}, {"member": "cell 2, site 164 (Ga3)", "r²SCAN": -0.16, "HSE06": -0.42, "DD-PBE0": -0.38, "HISS": -0.27, "HSE06, relaxed": -0.42}, {"member": "cell 3, site 129 (InGa3)", "r²SCAN": 0.16, "HSE06": -0.07, "DD-PBE0": -0.01, "HISS": 0.23, "HSE06, relaxed": -0.08}, {"member": "cell 3, site 134 (InGaZn)", "note": "Its charges' forms lie up to 2.3 Å apart.", "r²SCAN": 0.26, "HSE06": -0.06, "DD-PBE0": -0.01, "HISS": 0.13, "HSE06, relaxed": -0.09}, {"member": "cell 4, site 108 (Ga3)", "note": "Its charges' forms lie up to 2.4 Å apart.", "r²SCAN": 0.07, "HSE06": -0.32, "DD-PBE0": -0.29, "HISS": -0.15, "HSE06, relaxed": -0.3}, {"member": "cell 4, site 112 (Ga2Zn)", "r²SCAN": 0.43, "HSE06": 0.14, "DD-PBE0": 0.19, "HISS": 0.32, "HSE06, relaxed": 0.13}, {"member": "cell 5, site 133 (Ga3Zn)", "r²SCAN": -0.21, "HSE06": -0.53, "DD-PBE0": -0.44, "HISS": -0.19, "HSE06, relaxed": -0.55}, {"member": "cell 5, site 85 (InGa2)", "note": "Its charges' forms lie up to 2.3 Å apart.", "r²SCAN": 1.33, "HSE06": 1.19, "DD-PBE0": 1.28, "HISS": 1.44, "HSE06, relaxed": 1.18}, {"member": "cell 6, site 131 (Ga3)", "note": "Its defect led to a lower form of the cell.", "r²SCAN": -0.35, "HSE06": -0.89, "DD-PBE0": -0.9, "HISS": -0.92, "HSE06, relaxed": -0.84}, {"member": "cell 6, site 145 (Ga3)", "r²SCAN": 0.37, "HSE06": 0.08, "DD-PBE0": 0.13, "HISS": 0.18, "HSE06, relaxed": 0.07}, {"member": "cell 7, site 161 (InGaZn2)", "r²SCAN": -0.36, "HSE06": -0.76, "DD-PBE0": -0.75, "HISS": -0.61, "HSE06, relaxed": -0.76}, {"member": "cell 7, site 170 (Ga2Zn)", "note": "One of its forms is shallow in r²SCAN.", "r²SCAN": 1.01, "HSE06": 0.75, "DD-PBE0": 0.83, "HISS": 0.99, "HSE06, relaxed": 0.71}, {"member": "cell 8, site 73 (InGa2)", "note": "Its charges' forms lie up to 2.3 Å apart.", "r²SCAN": -0.04, "HSE06": -0.25, "DD-PBE0": -0.2, "HISS": -0.13, "HSE06, relaxed": -0.25}, {"member": "cell 8, site 91 (InGaZn)", "r²SCAN": 1.22, "HSE06": 0.95, "DD-PBE0": 0.99, "HISS": 1.07, "HSE06, relaxed": 0.95}], "agreement": {"margin": 0.05, "all methods": {"on_each_member's_sign": {"agree": 11, "disagree": 4, "too_close_to_tell": 1}, "on_each_pair's_order": {"agree": 107, "disagree": 6, "too_close_to_tell": 7}}, "HSE06 against r²SCAN": {"on_each_member's_sign": {"agree": 11, "disagree": 4, "too_close_to_tell": 1}, "on_each_pair's_order": {"agree": 112, "disagree": 1, "too_close_to_tell": 7}, "mean_difference": -0.308, "mean_absolute_difference_as_percent_of_the_mean_size": 65.2, "mean_absolute_difference_in_changes_between_members_as_percent_of_their_mean_size": 16.4}, "DD-PBE0 against r²SCAN": {"on_each_member's_sign": {"agree": 11, "disagree": 2, "too_close_to_tell": 3}, "on_each_pair's_order": {"agree": 112, "disagree": 1, "too_close_to_tell": 7}, "mean_difference": -0.261, "mean_absolute_difference_as_percent_of_the_mean_size": 55.2, "mean_absolute_difference_in_changes_between_members_as_percent_of_their_mean_size": 21.4}, "HISS against r²SCAN": {"on_each_member's_sign": {"agree": 13, "disagree": 1, "too_close_to_tell": 2}, "on_each_pair's_order": {"agree": 107, "disagree": 4, "too_close_to_tell": 9}, "mean_difference": -0.146, "mean_absolute_difference_as_percent_of_the_mean_size": 38.5, "mean_absolute_difference_in_changes_between_members_as_percent_of_their_mean_size": 33.5}, "HSE06, relaxed against r²SCAN": {"on_each_member's_sign": {"agree": 11, "disagree": 4, "too_close_to_tell": 1}, "on_each_pair's_order": {"agree": 112, "disagree": 0, "too_close_to_tell": 8}, "mean_difference": -0.315, "mean_absolute_difference_as_percent_of_the_mean_size": 66.7, "mean_absolute_difference_in_changes_between_members_as_percent_of_their_mean_size": 15.1}}}, {"quantity": "the formation energy at charge +1, in eV", "methods_and_checks": ["Plane-wave PAW DFT in our DFT code, in periodic amorphous cells of about 72 metal atoms that a learned potential quenched and r²SCAN relaxed. r²SCAN found the structures, and the hybrids are single points there. DD-PBE0 has 1/ε∞ of exact exchange, and HISS is a double range-separated hybrid. Each site is an O that was chosen at random, apart from its cell's others. \"HSE06, relaxed\" is no single point, but has each structure converged again in HSE06. At each charge DFT relaxed starting structures about the site. Where a first round of those gave a form of the wanted sort, with an even number of electrons, a learned potential proposed more. The lowest form of that sort was taken, which needn't be the lowest in the cell. Where hops were searched, it then settled, step by step, into any lower minimum that it reaches with its charge kept, either over less than 0.2 eV or, if that minimum is no hop away, by a way no higher than its lowest hop. The film wasn't annealed about it. At −1 it's the ion N³⁻ at the chosen O's site, or within 2.5 Å of it. At 0 that N has one hole, and at +1 it's bonded to a neighbouring O, wherever the two then lie. A lone N with two holes, or one that is bonded to several O, wasn't searched. A single hole counts as trapped if two atoms have at least 0.45 of its spin in r²SCAN, by Hirshfeld's moments. r²SCAN tends to spread a hole, and to distort the film too little about it. It may find none where a hybrid would, and the hybrids' single points may bind one too weakly. That, or a missed form, would make the correlation energy U too low. A formation energy has the Fermi level at the same method's conduction edge, counts N from ½N₂ and O from ½O₂ at rest, and has Kumagai and Oba's correction for a charge's images. A level (q/q′) is the Fermi level at which those charges' lowest forms tie. Unless they say otherwise, levels are counted from the same method's conduction edge in the perfect cell, with its atoms at rest, so a positive one is in the band. The valence edge is that cell's highest filled level, and a level under it means that the holes would rather be in the band. Two charges' forms may lie at different places, and what is calculated from both then includes the energy of that move. A site that has no such form, as one that traps nothing, has no value. At 30 sites of ten such defects in three compositions, r²SCAN's search was repeated with up to twice the starts and other random shakes. Of their 55 forms, 51 kept their energy within 0.05 eV. The other four differed by 0.3 to 0.5 eV (20 to 35% of r²SCAN's mean gap), two each way, so a search can miss a lower form. In cells four times as large, relaxed again in r²SCAN at the lower cutoff and with no new search, 55 formation energies moved by 0.13 eV, and 39 levels by 0.12 (root mean squares; both about 9% of that gap). Those of charged added O, of two holes and of two trapped electrons moved by up to 0.5. At the same structures, 16 r²SCAN levels differed in VASP by 0.04 eV, and 47 formation energies by 0.08 (root mean squares; 3 and 6% of that gap). From each method's conduction edge, 27 two-electron levels of added O, and of N, F or Cl in an O's place, lay on average 0.60 eV higher in r²SCAN than in the RPA with G₀W₀'s edge, and 0.42 higher in HSE06 (20 and 14% of G₀W₀'s gap). DD-PBE0's and HISS's differed from the RPA's by 2 and 4% of it (root mean squares). No energy or level of this defect in an amorphous film was compared with a measurement, so those and their trends with composition are unchecked. In crystals, the enthalpies of making Zn₃N₂, GaN and InN from their metals' oxides and N₂, with O₂ given off, were compared with measured ones, at 298 K and with r²SCAN's harmonic modes. HSE06's were 8% too low (0.39 eV for each N; a root mean square), which misses our bar of 0.2 eV, DD-PBE0's 8%, r²SCAN's 6% and HISS's 3%. HSE06's changes between metals were off by 22% of the measured changes, within our bar of 50%. In crystalline ZnO, the (0/−1) level's depth under the conduction edge was compared with a measured optical threshold. HSE06's was 45% too shallow (0.95 eV), which misses our bar of 0.3 eV, r²SCAN's 72%, DD-PBE0's 30% and HISS's 27%, though a threshold can overstate a level's depth. There HSE06 puts most of the neutral form's hole on N, as is observed. The level's change between oxides is unchecked. HSE06's gap of amorphous InGaZnO₄ is 21% under measured ones, and DD-PBE0's and HISS's are 8 to 9% over."], "members": [{"member": "cell 1, site 158 (InGa2)", "r²SCAN": 6.04, "HSE06": 6.21, "DD-PBE0": 6.78, "HISS": 6.95, "HSE06, relaxed": 6.23}, {"member": "cell 1, site 95 (Ga3)", "r²SCAN": 5.61, "HSE06": 5.74, "DD-PBE0": 6.26, "HISS": 6.34, "HSE06, relaxed": 5.78}, {"member": "cell 2, site 112 (Ga3)", "r²SCAN": 6.02, "HSE06": 6.17, "DD-PBE0": 6.7, "HISS": 6.83, "HSE06, relaxed": 6.19}, {"member": "cell 2, site 164 (Ga3)", "r²SCAN": 5.44, "HSE06": 5.55, "DD-PBE0": 6.03, "HISS": 6.01, "HSE06, relaxed": 5.58}, {"member": "cell 3, site 129 (InGa3)", "r²SCAN": 6.0, "HSE06": 6.22, "DD-PBE0": 6.77, "HISS": 6.93, "HSE06, relaxed": 6.24}, {"member": "cell 3, site 134 (InGaZn)", "r²SCAN": 5.29, "HSE06": 5.4, "DD-PBE0": 5.9, "HISS": 5.94, "HSE06, relaxed": 5.39}, {"member": "cell 4, site 108 (Ga3)", "r²SCAN": 6.12, "HSE06": 6.32, "DD-PBE0": 6.87, "HISS": 7.05, "HSE06, relaxed": 6.33}, {"member": "cell 4, site 112 (Ga2Zn)", "r²SCAN": 5.8, "HSE06": 5.92, "DD-PBE0": 6.44, "HISS": 6.5, "HSE06, relaxed": 5.93}, {"member": "cell 5, site 133 (Ga3Zn)", "r²SCAN": 5.22, "HSE06": 5.31, "DD-PBE0": 5.85, "HISS": 5.98, "HSE06, relaxed": 5.32}, {"member": "cell 5, site 85 (InGa2)", "r²SCAN": 5.78, "HSE06": 5.83, "DD-PBE0": 6.29, "HISS": 6.26, "HSE06, relaxed": 5.85}, {"member": "cell 6, site 131 (Ga3)", "note": "Its defect led to a lower form of the cell.", "r²SCAN": 4.68, "HSE06": 4.71, "DD-PBE0": 5.2, "HISS": 5.14, "HSE06, relaxed": 4.76}, {"member": "cell 6, site 145 (Ga3)", "r²SCAN": 5.28, "HSE06": 5.37, "DD-PBE0": 5.87, "HISS": 5.8, "HSE06, relaxed": 5.39}, {"member": "cell 7, site 161 (InGaZn2)", "r²SCAN": 5.31, "HSE06": 5.51, "DD-PBE0": 6.05, "HISS": 6.2, "HSE06, relaxed": 5.52}, {"member": "cell 7, site 170 (Ga2Zn)", "r²SCAN": 5.45, "HSE06": 5.61, "DD-PBE0": 6.15, "HISS": 6.22, "HSE06, relaxed": 5.6}, {"member": "cell 8, site 73 (InGa2)", "r²SCAN": 5.44, "HSE06": 5.59, "DD-PBE0": 6.1, "HISS": 6.15, "HSE06, relaxed": 5.62}, {"member": "cell 8, site 91 (InGaZn)", "r²SCAN": 5.96, "HSE06": 6.01, "DD-PBE0": 6.47, "HISS": 6.35, "HSE06, relaxed": 6.05}], "agreement": {"margin": 0.05, "all methods": {"on_each_member's_sign": {"agree": 16, "disagree": 0}, "on_each_pair's_order": {"agree": 99, "disagree": 4, "too_close_to_tell": 17}}, "HSE06 against r²SCAN": {"on_each_member's_sign": {"agree": 16, "disagree": 0}, "on_each_pair's_order": {"agree": 108, "disagree": 0, "too_close_to_tell": 12}, "mean_difference": 0.127, "mean_absolute_difference_as_percent_of_the_mean_size": 2.3, "mean_absolute_difference_in_changes_between_members_as_percent_of_their_mean_size": 14.7}, "DD-PBE0 against r²SCAN": {"on_each_member's_sign": {"agree": 16, "disagree": 0}, "on_each_pair's_order": {"agree": 103, "disagree": 0, "too_close_to_tell": 17}, "mean_difference": 0.643, "mean_absolute_difference_as_percent_of_the_mean_size": 11.5, "mean_absolute_difference_in_changes_between_members_as_percent_of_their_mean_size": 22.1}, "HISS against r²SCAN": {"on_each_member's_sign": {"agree": 16, "disagree": 0}, "on_each_pair's_order": {"agree": 99, "disagree": 4, "too_close_to_tell": 17}, "mean_difference": 0.701, "mean_absolute_difference_as_percent_of_the_mean_size": 12.5, "mean_absolute_difference_in_changes_between_members_as_percent_of_their_mean_size": 45.6}, "HSE06, relaxed against r²SCAN": {"on_each_member's_sign": {"agree": 16, "disagree": 0}, "on_each_pair's_order": {"agree": 109, "disagree": 0, "too_close_to_tell": 11}, "mean_difference": 0.146, "mean_absolute_difference_as_percent_of_the_mean_size": 2.6, "mean_absolute_difference_in_changes_between_members_as_percent_of_their_mean_size": 13.5}}}, {"quantity": "the formation energy at charge 0, in eV", "methods_and_checks": ["Plane-wave PAW DFT in our DFT code, in periodic amorphous cells of about 72 metal atoms that a learned potential quenched and r²SCAN relaxed. r²SCAN found the structures, and the hybrids are single points there. DD-PBE0 has 1/ε∞ of exact exchange, and HISS is a double range-separated hybrid. Each site is an O that was chosen at random, apart from its cell's others. \"HSE06, relaxed\" is no single point, but has each structure converged again in HSE06. At each charge DFT relaxed starting structures about the site. Where a first round of those gave a form of the wanted sort, with an even number of electrons, a learned potential proposed more. The lowest form of that sort was taken, which needn't be the lowest in the cell. Where hops were searched, it then settled, step by step, into any lower minimum that it reaches with its charge kept, either over less than 0.2 eV or, if that minimum is no hop away, by a way no higher than its lowest hop. The film wasn't annealed about it. At −1 it's the ion N³⁻ at the chosen O's site, or within 2.5 Å of it. At 0 that N has one hole, and at +1 it's bonded to a neighbouring O, wherever the two then lie. A lone N with two holes, or one that is bonded to several O, wasn't searched. A single hole counts as trapped if two atoms have at least 0.45 of its spin in r²SCAN, by Hirshfeld's moments. r²SCAN tends to spread a hole, and to distort the film too little about it. It may find none where a hybrid would, and the hybrids' single points may bind one too weakly. That, or a missed form, would make the correlation energy U too low. A formation energy has the Fermi level at the same method's conduction edge, counts N from ½N₂ and O from ½O₂ at rest, and has Kumagai and Oba's correction for a charge's images. A level (q/q′) is the Fermi level at which those charges' lowest forms tie. Unless they say otherwise, levels are counted from the same method's conduction edge in the perfect cell, with its atoms at rest, so a positive one is in the band. The valence edge is that cell's highest filled level, and a level under it means that the holes would rather be in the band. Two charges' forms may lie at different places, and what is calculated from both then includes the energy of that move. A site that has no such form, as one that traps nothing, has no value. At 30 sites of ten such defects in three compositions, r²SCAN's search was repeated with up to twice the starts and other random shakes. Of their 55 forms, 51 kept their energy within 0.05 eV. The other four differed by 0.3 to 0.5 eV (20 to 35% of r²SCAN's mean gap), two each way, so a search can miss a lower form. In cells four times as large, relaxed again in r²SCAN at the lower cutoff and with no new search, 55 formation energies moved by 0.13 eV, and 39 levels by 0.12 (root mean squares; both about 9% of that gap). Those of charged added O, of two holes and of two trapped electrons moved by up to 0.5. At the same structures, 16 r²SCAN levels differed in VASP by 0.04 eV, and 47 formation energies by 0.08 (root mean squares; 3 and 6% of that gap). From each method's conduction edge, 27 two-electron levels of added O, and of N, F or Cl in an O's place, lay on average 0.60 eV higher in r²SCAN than in the RPA with G₀W₀'s edge, and 0.42 higher in HSE06 (20 and 14% of G₀W₀'s gap). DD-PBE0's and HISS's differed from the RPA's by 2 and 4% of it (root mean squares). No energy or level of this defect in an amorphous film was compared with a measurement, so those and their trends with composition are unchecked. In crystals, the enthalpies of making Zn₃N₂, GaN and InN from their metals' oxides and N₂, with O₂ given off, were compared with measured ones, at 298 K and with r²SCAN's harmonic modes. HSE06's were 8% too low (0.39 eV for each N; a root mean square), which misses our bar of 0.2 eV, DD-PBE0's 8%, r²SCAN's 6% and HISS's 3%. HSE06's changes between metals were off by 22% of the measured changes, within our bar of 50%. In crystalline ZnO, the (0/−1) level's depth under the conduction edge was compared with a measured optical threshold. HSE06's was 45% too shallow (0.95 eV), which misses our bar of 0.3 eV, r²SCAN's 72%, DD-PBE0's 30% and HISS's 27%, though a threshold can overstate a level's depth. There HSE06 puts most of the neutral form's hole on N, as is observed. The level's change between oxides is unchecked. HSE06's gap of amorphous InGaZnO₄ is 21% under measured ones, and DD-PBE0's and HISS's are 8 to 9% over."], "members": [{"member": "cell 1, site 158 (InGa2)", "r²SCAN": 4.52, "HSE06": 4.59, "DD-PBE0": 4.6, "HISS": 4.67, "HSE06, relaxed": 4.58}, {"member": "cell 1, site 95 (Ga3)", "r²SCAN": 4.58, "HSE06": 4.67, "DD-PBE0": 4.69, "HISS": 4.78, "HSE06, relaxed": 4.67}, {"member": "cell 2, site 112 (Ga3)", "r²SCAN": 4.76, "HSE06": 4.89, "DD-PBE0": 4.93, "HISS": 5.1, "HSE06, relaxed": 4.88}, {"member": "cell 2, site 164 (Ga3)", "r²SCAN": 4.58, "HSE06": 4.66, "DD-PBE0": 4.67, "HISS": 4.73, "HSE06, relaxed": 4.66}, {"member": "cell 3, site 129 (InGa3)", "r²SCAN": 4.7, "HSE06": 4.79, "DD-PBE0": 4.81, "HISS": 4.91, "HSE06, relaxed": 4.79}, {"member": "cell 3, site 134 (InGaZn)", "r²SCAN": 4.3, "HSE06": 4.36, "DD-PBE0": 4.37, "HISS": 4.43, "HSE06, relaxed": 4.36}, {"member": "cell 4, site 108 (Ga3)", "note": "Its own metals are Ga3Zn. ", "r²SCAN": 4.82, "HSE06": 5.0, "DD-PBE0": 5.05, "HISS": 5.22, "HSE06, relaxed": 4.98}, {"member": "cell 4, site 112 (Ga2Zn)", "r²SCAN": 4.63, "HSE06": 4.71, "DD-PBE0": 4.72, "HISS": 4.78, "HSE06, relaxed": 4.7}, {"member": "cell 5, site 133 (Ga3Zn)", "note": "Its own metals are Ga2Zn.", "r²SCAN": 4.65, "HSE06": 4.72, "DD-PBE0": 4.72, "HISS": 4.74, "HSE06, relaxed": 4.72}, {"member": "cell 5, site 85 (InGa2)", "r²SCAN": 4.32, "HSE06": 4.29, "DD-PBE0": 4.26, "HISS": 4.29, "HSE06, relaxed": 4.29}, {"member": "cell 6, site 131 (Ga3)", "note": "Its defect led to a lower form of the cell.", "r²SCAN": 4.32, "HSE06": 4.4, "DD-PBE0": 4.41, "HISS": 4.47, "HSE06, relaxed": 4.38}, {"member": "cell 6, site 145 (Ga3)", "r²SCAN": 4.63, "HSE06": 4.71, "DD-PBE0": 4.72, "HISS": 4.77, "HSE06, relaxed": 4.71}, {"member": "cell 7, site 161 (InGaZn2)", "r²SCAN": 4.74, "HSE06": 4.91, "DD-PBE0": 4.95, "HISS": 5.05, "HSE06, relaxed": 4.9}, {"member": "cell 7, site 170 (Ga2Zn)", "r²SCAN": 4.22, "HSE06": 4.33, "DD-PBE0": 4.34, "HISS": 4.4, "HSE06, relaxed": 4.32}, {"member": "cell 8, site 73 (InGa2)", "r²SCAN": 4.61, "HSE06": 4.65, "DD-PBE0": 4.65, "HISS": 4.71, "HSE06, relaxed": 4.65}, {"member": "cell 8, site 91 (InGaZn)", "r²SCAN": 4.49, "HSE06": 4.54, "DD-PBE0": 4.53, "HISS": 4.55, "HSE06, relaxed": 4.54}], "agreement": {"margin": 0.05, "all methods": {"on_each_member's_sign": {"agree": 16, "disagree": 0}, "on_each_pair's_order": {"agree": 95, "disagree": 1, "too_close_to_tell": 24}}, "HSE06 against r²SCAN": {"on_each_member's_sign": {"agree": 16, "disagree": 0}, "on_each_pair's_order": {"agree": 97, "disagree": 0, "too_close_to_tell": 23}, "mean_difference": 0.0844, "mean_absolute_difference_as_percent_of_the_mean_size": 1.9, "mean_absolute_difference_in_changes_between_members_as_percent_of_their_mean_size": 25.8}, "DD-PBE0 against r²SCAN": {"on_each_member's_sign": {"agree": 16, "disagree": 0}, "on_each_pair's_order": {"agree": 95, "disagree": 1, "too_close_to_tell": 24}, "mean_difference": 0.0969, "mean_absolute_difference_as_percent_of_the_mean_size": 2.3, "mean_absolute_difference_in_changes_between_members_as_percent_of_their_mean_size": 35.7}, "HISS against r²SCAN": {"on_each_member's_sign": {"agree": 16, "disagree": 0}, "on_each_pair's_order": {"agree": 95, "disagree": 1, "too_close_to_tell": 24}, "mean_difference": 0.171, "mean_absolute_difference_as_percent_of_the_mean_size": 3.8, "mean_absolute_difference_in_changes_between_members_as_percent_of_their_mean_size": 57.1}, "HSE06, relaxed against r²SCAN": {"on_each_member's_sign": {"agree": 16, "disagree": 0}, "on_each_pair's_order": {"agree": 97, "disagree": 0, "too_close_to_tell": 23}, "mean_difference": 0.0788, "mean_absolute_difference_as_percent_of_the_mean_size": 1.8, "mean_absolute_difference_in_changes_between_members_as_percent_of_their_mean_size": 23.9}}}, {"quantity": "the formation energy at charge −1, in eV", "methods_and_checks": ["Plane-wave PAW DFT in our DFT code, in periodic amorphous cells of about 72 metal atoms that a learned potential quenched and r²SCAN relaxed. r²SCAN found the structures, and the hybrids are single points there. DD-PBE0 has 1/ε∞ of exact exchange, and HISS is a double range-separated hybrid. Each site is an O that was chosen at random, apart from its cell's others. \"HSE06, relaxed\" is no single point, but has each structure converged again in HSE06. At each charge DFT relaxed starting structures about the site. Where a first round of those gave a form of the wanted sort, with an even number of electrons, a learned potential proposed more. The lowest form of that sort was taken, which needn't be the lowest in the cell. Where hops were searched, it then settled, step by step, into any lower minimum that it reaches with its charge kept, either over less than 0.2 eV or, if that minimum is no hop away, by a way no higher than its lowest hop. The film wasn't annealed about it. At −1 it's the ion N³⁻ at the chosen O's site, or within 2.5 Å of it. At 0 that N has one hole, and at +1 it's bonded to a neighbouring O, wherever the two then lie. A lone N with two holes, or one that is bonded to several O, wasn't searched. A single hole counts as trapped if two atoms have at least 0.45 of its spin in r²SCAN, by Hirshfeld's moments. r²SCAN tends to spread a hole, and to distort the film too little about it. It may find none where a hybrid would, and the hybrids' single points may bind one too weakly. That, or a missed form, would make the correlation energy U too low. A formation energy has the Fermi level at the same method's conduction edge, counts N from ½N₂ and O from ½O₂ at rest, and has Kumagai and Oba's correction for a charge's images. A level (q/q′) is the Fermi level at which those charges' lowest forms tie. Unless they say otherwise, levels are counted from the same method's conduction edge in the perfect cell, with its atoms at rest, so a positive one is in the band. The valence edge is that cell's highest filled level, and a level under it means that the holes would rather be in the band. Two charges' forms may lie at different places, and what is calculated from both then includes the energy of that move. A site that has no such form, as one that traps nothing, has no value. At 30 sites of ten such defects in three compositions, r²SCAN's search was repeated with up to twice the starts and other random shakes. Of their 55 forms, 51 kept their energy within 0.05 eV. The other four differed by 0.3 to 0.5 eV (20 to 35% of r²SCAN's mean gap), two each way, so a search can miss a lower form. In cells four times as large, relaxed again in r²SCAN at the lower cutoff and with no new search, 55 formation energies moved by 0.13 eV, and 39 levels by 0.12 (root mean squares; both about 9% of that gap). Those of charged added O, of two holes and of two trapped electrons moved by up to 0.5. At the same structures, 16 r²SCAN levels differed in VASP by 0.04 eV, and 47 formation energies by 0.08 (root mean squares; 3 and 6% of that gap). From each method's conduction edge, 27 two-electron levels of added O, and of N, F or Cl in an O's place, lay on average 0.60 eV higher in r²SCAN than in the RPA with G₀W₀'s edge, and 0.42 higher in HSE06 (20 and 14% of G₀W₀'s gap). DD-PBE0's and HISS's differed from the RPA's by 2 and 4% of it (root mean squares). No energy or level of this defect in an amorphous film was compared with a measurement, so those and their trends with composition are unchecked. In crystals, the enthalpies of making Zn₃N₂, GaN and InN from their metals' oxides and N₂, with O₂ given off, were compared with measured ones, at 298 K and with r²SCAN's harmonic modes. HSE06's were 8% too low (0.39 eV for each N; a root mean square), which misses our bar of 0.2 eV, DD-PBE0's 8%, r²SCAN's 6% and HISS's 3%. HSE06's changes between metals were off by 22% of the measured changes, within our bar of 50%. In crystalline ZnO, the (0/−1) level's depth under the conduction edge was compared with a measured optical threshold. HSE06's was 45% too shallow (0.95 eV), which misses our bar of 0.3 eV, r²SCAN's 72%, DD-PBE0's 30% and HISS's 27%, though a threshold can overstate a level's depth. There HSE06 puts most of the neutral form's hole on N, as is observed. The level's change between oxides is unchecked. HSE06's gap of amorphous InGaZnO₄ is 21% under measured ones, and DD-PBE0's and HISS's are 8 to 9% over."], "members": [{"member": "cell 1, site 158 (InGa2)", "r²SCAN": 4.04, "HSE06": 3.76, "DD-PBE0": 3.32, "HISS": 3.53, "HSE06, relaxed": 3.71}, {"member": "cell 1, site 95 (Ga3)", "note": "Its own metals are Ga4.", "r²SCAN": 3.3, "HSE06": 2.95, "DD-PBE0": 2.48, "HISS": 2.53, "HSE06, relaxed": 2.91}, {"member": "cell 2, site 112 (Ga3)", "note": "Its own metals are Ga4.", "r²SCAN": 3.8, "HSE06": 3.54, "DD-PBE0": 3.11, "HISS": 3.33, "HSE06, relaxed": 3.5}, {"member": "cell 2, site 164 (Ga3)", "note": "Its own metals are Ga4.", "r²SCAN": 3.57, "HSE06": 3.35, "DD-PBE0": 2.92, "HISS": 3.18, "HSE06, relaxed": 3.32}, {"member": "cell 3, site 129 (InGa3)", "r²SCAN": 3.55, "HSE06": 3.29, "DD-PBE0": 2.85, "HISS": 3.12, "HSE06, relaxed": 3.26}, {"member": "cell 3, site 134 (InGaZn)", "note": "Its own metals are InGa2Zn.", "r²SCAN": 3.57, "HSE06": 3.27, "DD-PBE0": 2.82, "HISS": 3.06, "HSE06, relaxed": 3.24}, {"member": "cell 4, site 108 (Ga3)", "note": "Its own metals are Ga4. ", "r²SCAN": 3.59, "HSE06": 3.36, "DD-PBE0": 2.94, "HISS": 3.24, "HSE06, relaxed": 3.33}, {"member": "cell 4, site 112 (Ga2Zn)", "r²SCAN": 3.88, "HSE06": 3.64, "DD-PBE0": 3.18, "HISS": 3.38, "HSE06, relaxed": 3.6}, {"member": "cell 5, site 133 (Ga3Zn)", "r²SCAN": 3.86, "HSE06": 3.6, "DD-PBE0": 3.15, "HISS": 3.31, "HSE06, relaxed": 3.57}, {"member": "cell 5, site 85 (InGa2)", "r²SCAN": 4.18, "HSE06": 3.94, "DD-PBE0": 3.5, "HISS": 3.75, "HSE06, relaxed": 3.9}, {"member": "cell 6, site 131 (Ga3)", "note": "Its defect led to a lower form of the cell.", "r²SCAN": 3.61, "HSE06": 3.2, "DD-PBE0": 2.72, "HISS": 2.89, "HSE06, relaxed": 3.16}, {"member": "cell 6, site 145 (Ga3)", "r²SCAN": 4.35, "HSE06": 4.13, "DD-PBE0": 3.69, "HISS": 3.94, "HSE06, relaxed": 4.09}, {"member": "cell 7, site 161 (InGaZn2)", "r²SCAN": 3.81, "HSE06": 3.54, "DD-PBE0": 3.09, "HISS": 3.3, "HSE06, relaxed": 3.51}, {"member": "cell 7, site 170 (Ga2Zn)", "note": "One of its forms is shallow in r²SCAN.", "r²SCAN": 4.0, "HSE06": 3.8, "DD-PBE0": 3.36, "HISS": 3.57, "HSE06, relaxed": 3.76}, {"member": "cell 8, site 73 (InGa2)", "note": "Its own metals are In2Ga2.", "r²SCAN": 3.73, "HSE06": 3.46, "DD-PBE0": 3.0, "HISS": 3.13, "HSE06, relaxed": 3.43}, {"member": "cell 8, site 91 (InGaZn)", "r²SCAN": 4.23, "HSE06": 4.01, "DD-PBE0": 3.58, "HISS": 3.82, "HSE06, relaxed": 3.99}], "agreement": {"margin": 0.05, "all methods": {"on_each_member's_sign": {"agree": 16, "disagree": 0}, "on_each_pair's_order": {"agree": 100, "disagree": 2, "too_close_to_tell": 18}}, "HSE06 against r²SCAN": {"on_each_member's_sign": {"agree": 16, "disagree": 0}, "on_each_pair's_order": {"agree": 105, "disagree": 1, "too_close_to_tell": 14}, "mean_difference": -0.264, "mean_absolute_difference_as_percent_of_the_mean_size": 6.9, "mean_absolute_difference_in_changes_between_members_as_percent_of_their_mean_size": 16.8}, "DD-PBE0 against r²SCAN": {"on_each_member's_sign": {"agree": 16, "disagree": 0}, "on_each_pair's_order": {"agree": 104, "disagree": 1, "too_close_to_tell": 15}, "mean_difference": -0.71, "mean_absolute_difference_as_percent_of_the_mean_size": 18.6, "mean_absolute_difference_in_changes_between_members_as_percent_of_their_mean_size": 21.1}, "HISS against r²SCAN": {"on_each_member's_sign": {"agree": 16, "disagree": 0}, "on_each_pair's_order": {"agree": 100, "disagree": 2, "too_close_to_tell": 18}, "mean_difference": -0.499, "mean_absolute_difference_as_percent_of_the_mean_size": 13.1, "mean_absolute_difference_in_changes_between_members_as_percent_of_their_mean_size": 37.8}, "HSE06, relaxed against r²SCAN": {"on_each_member's_sign": {"agree": 16, "disagree": 0}, "on_each_pair's_order": {"agree": 105, "disagree": 1, "too_close_to_tell": 14}, "mean_difference": -0.299, "mean_absolute_difference_as_percent_of_the_mean_size": 7.8, "mean_absolute_difference_in_changes_between_members_as_percent_of_their_mean_size": 17.6}}}, {"quantity": "the energy of filling the same site's vacancy from ½N₂, from charge 0 to −1, with electrons at the conduction edge, in eV", "methods_and_checks": ["Plane-wave PAW DFT in our DFT code, in periodic amorphous cells of about 72 metal atoms that a learned potential quenched and r²SCAN relaxed. r²SCAN found the structures, and the hybrids are single points there. DD-PBE0 has 1/ε∞ of exact exchange, and HISS is a double range-separated hybrid. Each site is an O that was chosen at random, apart from its cell's others. \"HSE06, relaxed\" is no single point, but has each structure converged again in HSE06. At each charge DFT relaxed starting structures about the site. Where a first round of those gave a form of the wanted sort, with an even number of electrons, a learned potential proposed more. The lowest form of that sort was taken, which needn't be the lowest in the cell. Where hops were searched, it then settled, step by step, into any lower minimum that it reaches with its charge kept, either over less than 0.2 eV or, if that minimum is no hop away, by a way no higher than its lowest hop. The film wasn't annealed about it. At −1 it's the ion N³⁻ at the chosen O's site, or within 2.5 Å of it. At 0 that N has one hole, and at +1 it's bonded to a neighbouring O, wherever the two then lie. A lone N with two holes, or one that is bonded to several O, wasn't searched. A single hole counts as trapped if two atoms have at least 0.45 of its spin in r²SCAN, by Hirshfeld's moments. r²SCAN tends to spread a hole, and to distort the film too little about it. It may find none where a hybrid would, and the hybrids' single points may bind one too weakly. That, or a missed form, would make the correlation energy U too low. A formation energy has the Fermi level at the same method's conduction edge, counts N from ½N₂ and O from ½O₂ at rest, and has Kumagai and Oba's correction for a charge's images. A level (q/q′) is the Fermi level at which those charges' lowest forms tie. Unless they say otherwise, levels are counted from the same method's conduction edge in the perfect cell, with its atoms at rest, so a positive one is in the band. The valence edge is that cell's highest filled level, and a level under it means that the holes would rather be in the band. Two charges' forms may lie at different places, and what is calculated from both then includes the energy of that move. A site that has no such form, as one that traps nothing, has no value. At 30 sites of ten such defects in three compositions, r²SCAN's search was repeated with up to twice the starts and other random shakes. Of their 55 forms, 51 kept their energy within 0.05 eV. The other four differed by 0.3 to 0.5 eV (20 to 35% of r²SCAN's mean gap), two each way, so a search can miss a lower form. In cells four times as large, relaxed again in r²SCAN at the lower cutoff and with no new search, 55 formation energies moved by 0.13 eV, and 39 levels by 0.12 (root mean squares; both about 9% of that gap). Those of charged added O, of two holes and of two trapped electrons moved by up to 0.5. At the same structures, 16 r²SCAN levels differed in VASP by 0.04 eV, and 47 formation energies by 0.08 (root mean squares; 3 and 6% of that gap). From each method's conduction edge, 27 two-electron levels of added O, and of N, F or Cl in an O's place, lay on average 0.60 eV higher in r²SCAN than in the RPA with G₀W₀'s edge, and 0.42 higher in HSE06 (20 and 14% of G₀W₀'s gap). DD-PBE0's and HISS's differed from the RPA's by 2 and 4% of it (root mean squares). No energy or level of this defect in an amorphous film was compared with a measurement, so those and their trends with composition are unchecked. In crystals, the enthalpies of making Zn₃N₂, GaN and InN from their metals' oxides and N₂, with O₂ given off, were compared with measured ones, at 298 K and with r²SCAN's harmonic modes. HSE06's were 8% too low (0.39 eV for each N; a root mean square), which misses our bar of 0.2 eV, DD-PBE0's 8%, r²SCAN's 6% and HISS's 3%. HSE06's changes between metals were off by 22% of the measured changes, within our bar of 50%. In crystalline ZnO, the (0/−1) level's depth under the conduction edge was compared with a measured optical threshold. HSE06's was 45% too shallow (0.95 eV), which misses our bar of 0.3 eV, r²SCAN's 72%, DD-PBE0's 30% and HISS's 27%, though a threshold can overstate a level's depth. There HSE06 puts most of the neutral form's hole on N, as is observed. The level's change between oxides is unchecked. HSE06's gap of amorphous InGaZnO₄ is 21% under measured ones, and DD-PBE0's and HISS's are 8 to 9% over."], "members": [{"member": "cell 1, site 158 (InGa2)", "r²SCAN": -0.11, "HSE06": -0.26, "DD-PBE0": -0.81, "HISS": -0.96, "HSE06, relaxed": -0.31}, {"member": "cell 1, site 95 (Ga3)", "r²SCAN": -0.91, "HSE06": -1.1, "DD-PBE0": -1.69, "HISS": -1.96, "HSE06, relaxed": -1.13}, {"member": "cell 2, site 112 (Ga3)", "r²SCAN": -0.62, "HSE06": -0.7, "DD-PBE0": -1.25, "HISS": -1.43, "HSE06, relaxed": -0.74}, {"member": "cell 2, site 164 (Ga3)", "r²SCAN": -0.45, "HSE06": -0.51, "DD-PBE0": -1.02, "HISS": -1.04, "HSE06, relaxed": -0.54}, {"member": "cell 3, site 129 (InGa3)", "r²SCAN": -0.64, "HSE06": -0.68, "DD-PBE0": -1.2, "HISS": -1.25, "HSE06, relaxed": -0.7}, {"member": "cell 3, site 134 (InGaZn)", "note": "The bare vacancy is shallow in r²SCAN.", "r²SCAN": -0.29, "HSE06": -0.46, "DD-PBE0": -1.04, "HISS": -1.26, "HSE06, relaxed": -0.44}, {"member": "cell 4, site 112 (Ga2Zn)", "r²SCAN": 0.05, "HSE06": -0.03, "DD-PBE0": -0.57, "HISS": -0.69, "HSE06, relaxed": -0.06}, {"member": "cell 5, site 133 (Ga3Zn)", "r²SCAN": -0.07, "HSE06": -0.17, "HISS": -0.92, "HSE06, relaxed": -0.2}, {"member": "cell 5, site 85 (InGa2)", "r²SCAN": 0.28, "HSE06": 0.29, "DD-PBE0": -0.21, "HISS": -0.23, "HSE06, relaxed": 0.26}, {"member": "cell 6, site 131 (Ga3)", "note": "Its defect led to a lower form of the cell.", "r²SCAN": -0.4, "HSE06": -0.56, "DD-PBE0": -1.09, "HISS": -1.17, "HSE06, relaxed": -0.6}, {"member": "cell 6, site 145 (Ga3)", "r²SCAN": 1.04, "HSE06": 1.03, "DD-PBE0": 0.51, "HISS": 0.51, "HSE06, relaxed": 1.01}, {"member": "cell 7, site 161 (InGaZn2)", "r²SCAN": -0.19, "HSE06": -0.28, "DD-PBE0": -0.84, "HISS": -1.02, "HSE06, relaxed": -0.29}, {"member": "cell 7, site 170 (Ga2Zn)", "r²SCAN": 0.09, "HSE06": 0.0, "DD-PBE0": -0.54, "HISS": -0.71, "HSE06, relaxed": -0.03}, {"member": "cell 8, site 73 (InGa2)", "r²SCAN": -0.39, "HSE06": -0.48, "DD-PBE0": -1.04, "HISS": -1.29, "HSE06, relaxed": -0.51}, {"member": "cell 8, site 91 (InGaZn)", "HSE06": 0.69, "DD-PBE0": 0.16, "HISS": 0.05, "HSE06, relaxed": 0.66}]}, {"quantity": "the energy of filling the same site's vacancy from ½N₂, from charge +2 to −1, with electrons at the conduction edge, in eV", "methods_and_checks": ["Plane-wave PAW DFT in our DFT code, in periodic amorphous cells of about 72 metal atoms that a learned potential quenched and r²SCAN relaxed. r²SCAN found the structures, and the hybrids are single points there. DD-PBE0 has 1/ε∞ of exact exchange, and HISS is a double range-separated hybrid. Each site is an O that was chosen at random, apart from its cell's others. \"HSE06, relaxed\" is no single point, but has each structure converged again in HSE06. At each charge DFT relaxed starting structures about the site. Where a first round of those gave a form of the wanted sort, with an even number of electrons, a learned potential proposed more. The lowest form of that sort was taken, which needn't be the lowest in the cell. Where hops were searched, it then settled, step by step, into any lower minimum that it reaches with its charge kept, either over less than 0.2 eV or, if that minimum is no hop away, by a way no higher than its lowest hop. The film wasn't annealed about it. At −1 it's the ion N³⁻ at the chosen O's site, or within 2.5 Å of it. At 0 that N has one hole, and at +1 it's bonded to a neighbouring O, wherever the two then lie. A lone N with two holes, or one that is bonded to several O, wasn't searched. A single hole counts as trapped if two atoms have at least 0.45 of its spin in r²SCAN, by Hirshfeld's moments. r²SCAN tends to spread a hole, and to distort the film too little about it. It may find none where a hybrid would, and the hybrids' single points may bind one too weakly. That, or a missed form, would make the correlation energy U too low. A formation energy has the Fermi level at the same method's conduction edge, counts N from ½N₂ and O from ½O₂ at rest, and has Kumagai and Oba's correction for a charge's images. A level (q/q′) is the Fermi level at which those charges' lowest forms tie. Unless they say otherwise, levels are counted from the same method's conduction edge in the perfect cell, with its atoms at rest, so a positive one is in the band. The valence edge is that cell's highest filled level, and a level under it means that the holes would rather be in the band. Two charges' forms may lie at different places, and what is calculated from both then includes the energy of that move. A site that has no such form, as one that traps nothing, has no value. At 30 sites of ten such defects in three compositions, r²SCAN's search was repeated with up to twice the starts and other random shakes. Of their 55 forms, 51 kept their energy within 0.05 eV. The other four differed by 0.3 to 0.5 eV (20 to 35% of r²SCAN's mean gap), two each way, so a search can miss a lower form. In cells four times as large, relaxed again in r²SCAN at the lower cutoff and with no new search, 55 formation energies moved by 0.13 eV, and 39 levels by 0.12 (root mean squares; both about 9% of that gap). Those of charged added O, of two holes and of two trapped electrons moved by up to 0.5. At the same structures, 16 r²SCAN levels differed in VASP by 0.04 eV, and 47 formation energies by 0.08 (root mean squares; 3 and 6% of that gap). From each method's conduction edge, 27 two-electron levels of added O, and of N, F or Cl in an O's place, lay on average 0.60 eV higher in r²SCAN than in the RPA with G₀W₀'s edge, and 0.42 higher in HSE06 (20 and 14% of G₀W₀'s gap). DD-PBE0's and HISS's differed from the RPA's by 2 and 4% of it (root mean squares). No energy or level of this defect in an amorphous film was compared with a measurement, so those and their trends with composition are unchecked. In crystals, the enthalpies of making Zn₃N₂, GaN and InN from their metals' oxides and N₂, with O₂ given off, were compared with measured ones, at 298 K and with r²SCAN's harmonic modes. HSE06's were 8% too low (0.39 eV for each N; a root mean square), which misses our bar of 0.2 eV, DD-PBE0's 8%, r²SCAN's 6% and HISS's 3%. HSE06's changes between metals were off by 22% of the measured changes, within our bar of 50%. In crystalline ZnO, the (0/−1) level's depth under the conduction edge was compared with a measured optical threshold. HSE06's was 45% too shallow (0.95 eV), which misses our bar of 0.3 eV, r²SCAN's 72%, DD-PBE0's 30% and HISS's 27%, though a threshold can overstate a level's depth. There HSE06 puts most of the neutral form's hole on N, as is observed. The level's change between oxides is unchecked. HSE06's gap of amorphous InGaZnO₄ is 21% under measured ones, and DD-PBE0's and HISS's are 8 to 9% over."], "members": [{"member": "cell 1, site 158 (InGa2)", "r²SCAN": -0.47, "HSE06": -1.11, "DD-PBE0": -2.61, "HISS": -2.57, "HSE06, relaxed": -1.23}, {"member": "cell 1, site 95 (Ga3)", "r²SCAN": -1.44, "HSE06": -2.06, "DD-PBE0": -3.55, "HISS": -3.62, "HSE06, relaxed": -2.19}, {"member": "cell 2, site 112 (Ga3)", "r²SCAN": -0.89, "HSE06": -1.39, "DD-PBE0": -2.85, "HISS": -2.75, "HSE06, relaxed": -1.5}, {"member": "cell 2, site 164 (Ga3)", "r²SCAN": -0.36, "HSE06": -0.82, "DD-PBE0": -2.29, "HISS": -2.12, "HSE06, relaxed": -0.91}, {"member": "cell 3, site 129 (InGa3)", "r²SCAN": -0.83, "HSE06": -1.29, "DD-PBE0": -2.75, "HISS": -2.57, "HSE06, relaxed": -1.37}, {"member": "cell 3, site 134 (InGaZn)", "r²SCAN": 0.35, "HSE06": -0.21, "DD-PBE0": -1.69, "HISS": -1.51, "HSE06, relaxed": -0.28}, {"member": "cell 4, site 112 (Ga2Zn)", "r²SCAN": -0.21, "HSE06": -0.61, "DD-PBE0": -2.02, "HISS": -1.71, "HSE06, relaxed": -0.7}, {"member": "cell 5, site 133 (Ga3Zn)", "r²SCAN": 0.14, "HSE06": -0.35, "DD-PBE0": -1.85, "HISS": -1.82, "HSE06, relaxed": -0.42}, {"member": "cell 5, site 85 (InGa2)", "r²SCAN": 1.12, "HSE06": 0.84, "DD-PBE0": -0.51, "HISS": -0.04, "HSE06, relaxed": 0.75}, {"member": "cell 6, site 131 (Ga3)", "note": "Its defect led to a lower form of the cell.", "r²SCAN": -0.07}, {"member": "cell 6, site 145 (Ga3)", "r²SCAN": -0.47, "HSE06": -1.24, "DD-PBE0": -2.8, "HISS": -2.8, "HSE06, relaxed": -1.35}, {"member": "cell 7, site 161 (InGaZn2)", "r²SCAN": -0.04, "HSE06": -0.63, "DD-PBE0": -2.16, "HISS": -2.14, "HSE06, relaxed": -0.7}, {"member": "cell 7, site 170 (Ga2Zn)", "r²SCAN": -1.16, "HSE06": -1.58, "DD-PBE0": -3.0, "HISS": -2.74, "HSE06, relaxed": -1.65}, {"member": "cell 8, site 73 (InGa2)", "r²SCAN": 0.7, "HSE06": 0.25, "DD-PBE0": -1.16, "HISS": -0.97, "HSE06, relaxed": 0.16}, {"member": "cell 8, site 91 (InGaZn)", "r²SCAN": -0.51, "HSE06": -1.01, "DD-PBE0": -2.48, "HISS": -2.39, "HSE06, relaxed": -1.1}]}]}